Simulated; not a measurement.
{"series": "Quadrupole couplings: added H atoms in amorphous In–Ga–Zn oxide (In:Ga:Zn = 3:1:2)", "what_changes": "the site", "about": "These values are gathered from the members' own records, and the series may have further members that aren't given here. A pair of members is compared in the methods that have both. The methods disagree on it if two put it in opposite orders, each by more than any stated margin, and it's otherwise too close to tell if one is within that margin. Signs are counted likewise. A percentage is null where the mean size is within the margin. Agreement between methods doesn't show that they're right.", "quantities": [{"quantity": "the size of ⁷¹Ga's C_Q at the most changed metal within 4 Å at charge +1, in MHz", "methods_and_checks": ["Plane-wave PAW DFT in VASP 6.6.1, with the potentials In_d, Ga_d_GW, Zn, O and H, at 450 eV, in a periodic amorphous cell of about 72 metal atoms, made self-consistent at the one k-point (¼, ¼, ¼). Each run begins with a rough one in PBEsol, which in a charged cell gives a BRMIX warning, as it starts from neutral atoms. Every run is a single point at a structure that r²SCAN relaxed in our DFT code, in a cell that a learned potential had quenched. A defect's structure is a minimum from a search about one site. It needn't be the lowest there, nor its charge the stable one. The cell has one defect for about 100 O, and a uniform background cancels any charge. Its O are matched to the perfect film's by the least movement, which also names any vacant site, and a distance from the defect is from the nearest of that site and its H. r²SCAN and LAK are meta-GGAs, and HSE06 is a screened hybrid. A quadrupole coupling, as NMR sees it, is C_Q = eQV_zz/h, where V_zz is the largest principal value in size of the electric field gradient at the nucleus, with the atoms at rest and no spin. η is that tensor's asymmetry, from 0 to 1, and near 1 the sign of C_Q means little. Q is 2.85783 for ²H, −25.58 for ¹⁷O, 772 for ¹¹⁵In, 107 for ⁷¹Ga and 122 for ⁶⁷Zn, in mb (Pyykkö, Mol. Phys. 116, 1328, 2018), the last good to 8%. The cores are frozen, so their polarisation is left out. The atoms described are any H, any hydroxyl's O, the nearest metal to any H on metal and, where electrons are trapped, the nearby metal or pair of metals whose spheres gain most s electrons in r²SCAN. Beside an H, those must also match the metals that hold the electrons in our DFT code. If that leaves no O or no metal, the most changed one is added, which is that within 4 Å whose 1s level the defect moves most, up or down. In, Ga and Zn count as bonded to O within 2.65, 2.35 and 2.5 Å, and to H within 2.45, 2.2 and 2.25, and H to O within 1.3. Against PySCF's r²SCAN with all electrons in 11 small molecules, the gradients at In, Ga and Zn were on average 10 to 12% too small with the usual potentials, and 2 to 4% with semicore ones, which free the next s and p shells. With either they were about 4% too small at O, and 3% too large at H. In four cells of amorphous InGaZnO₄, semicore potentials raised In's by 10%, Ga's by 9% and Zn's by 4%. No value here is corrected for that. In five defects' cells with the usual potentials, a cutoff of 600 eV or four k-points moved an element's in r²SCAN by under 1% on average. No larger cell was tried, and no second code has repeated a film. Against seven measured couplings of Zn, Ga and O in crystalline oxides and hydroxides, r²SCAN's median miss was 20%, which misses our bar of 15%, LAK's 20% and HSE06's 18%. r²SCAN's were 20 to 26% too small at three Ga, 43% at the one Zn, and up to 17% too large at three O. With semicore potentials, which we tried afterwards, its median miss was 18%. We found none at In or H, or in a film."], "members": [{"member": "cell 1, site 120, Ga 40 (5 O)", "note": "Its form leaves a lasting rearrangement of the film.", "r²SCAN": 8.3, "LAK": 8.3, "HSE06": 8.6}, {"member": "cell 2, site 140, Ga 39 (4 O)", "r²SCAN": 10.9, "LAK": 10.9, "HSE06": 11.3}, {"member": "cell 4, site 139, Ga 46 (4 O)", "note": "Its form lies over another that a wider search found at its site.", "r²SCAN": 14.8, "LAK": 15.0, "HSE06": 15.4}, {"member": "cell 5, site 165, Ga 44 (4 O)", "r²SCAN": 14.7, "LAK": 14.6, "HSE06": 15.4}, {"member": "cell 5, site 79, Ga 37 (5 O)", "note": "Its form relaxes to another structure in HSE06.", "r²SCAN": 26.6, "LAK": 26.9, "HSE06": 27.6}, {"member": "cell 7, site 112, Ga 37 (5 O)", "r²SCAN": 18.5, "LAK": 18.8, "HSE06": 19.1}]}, {"quantity": "the size of ²H's C_Q at an H on metal at charge −1, in MHz", "methods_and_checks": ["Plane-wave PAW DFT in VASP 6.6.1, with the potentials In_d, Ga_d_GW, Zn, O and H, at 450 eV, in a periodic amorphous cell of about 72 metal atoms, made self-consistent at the one k-point (¼, ¼, ¼). Each run begins with a rough one in PBEsol, which in a charged cell gives a BRMIX warning, as it starts from neutral atoms. Every run is a single point at a structure that r²SCAN relaxed in our DFT code, in a cell that a learned potential had quenched. A defect's structure is a minimum from a search about one site. It needn't be the lowest there, nor its charge the stable one. The cell has one defect for about 100 O, and a uniform background cancels any charge. Its O are matched to the perfect film's by the least movement, which also names any vacant site, and a distance from the defect is from the nearest of that site and its H. r²SCAN and LAK are meta-GGAs, and HSE06 is a screened hybrid. A quadrupole coupling, as NMR sees it, is C_Q = eQV_zz/h, where V_zz is the largest principal value in size of the electric field gradient at the nucleus, with the atoms at rest and no spin. η is that tensor's asymmetry, from 0 to 1, and near 1 the sign of C_Q means little. Q is 2.85783 for ²H, −25.58 for ¹⁷O, 772 for ¹¹⁵In, 107 for ⁷¹Ga and 122 for ⁶⁷Zn, in mb (Pyykkö, Mol. Phys. 116, 1328, 2018), the last good to 8%. The cores are frozen, so their polarisation is left out. The atoms described are any H, any hydroxyl's O, the nearest metal to any H on metal and, where electrons are trapped, the nearby metal or pair of metals whose spheres gain most s electrons in r²SCAN. Beside an H, those must also match the metals that hold the electrons in our DFT code. If that leaves no O or no metal, the most changed one is added, which is that within 4 Å whose 1s level the defect moves most, up or down. In, Ga and Zn count as bonded to O within 2.65, 2.35 and 2.5 Å, and to H within 2.45, 2.2 and 2.25, and H to O within 1.3. Against PySCF's r²SCAN with all electrons in 11 small molecules, the gradients at In, Ga and Zn were on average 10 to 12% too small with the usual potentials, and 2 to 4% with semicore ones, which free the next s and p shells. With either they were about 4% too small at O, and 3% too large at H. In four cells of amorphous InGaZnO₄, semicore potentials raised In's by 10%, Ga's by 9% and Zn's by 4%. No value here is corrected for that. In five defects' cells with the usual potentials, a cutoff of 600 eV or four k-points moved an element's in r²SCAN by under 1% on average. No larger cell was tried, and no second code has repeated a film. Against seven measured couplings of Zn, Ga and O in crystalline oxides and hydroxides, r²SCAN's median miss was 20%, which misses our bar of 15%, LAK's 20% and HSE06's 18%. r²SCAN's were 20 to 26% too small at three Ga, 43% at the one Zn, and up to 17% too large at three O. With semicore potentials, which we tried afterwards, its median miss was 18%. We found none at In or H, or in a film."], "members": [{"note": "Its form is of a sort that usually isn't the lowest at this charge.", "r²SCAN": 0.059, "LAK": 0.062, "HSE06": 0.06}, {"note": "Its form is of a sort that usually isn't the lowest at this charge.", "r²SCAN": 0.026, "LAK": 0.027, "HSE06": 0.028}, {"note": "Its form is of a sort that usually isn't the lowest at this charge.", "r²SCAN": 0.075, "LAK": 0.079, "HSE06": 0.076}, {"note": "Its form leaves a lasting rearrangement of the film. Its form is of a sort that usually isn't the lowest at this charge.", "r²SCAN": 0.051, "LAK": 0.053, "HSE06": 0.053}, {"note": "Its form leaves a lasting rearrangement of the film. Its form is of a sort that usually isn't the lowest at this charge.", "r²SCAN": 0.057, "LAK": 0.059, "HSE06": 0.06}, {"note": "Its form leaves a lasting rearrangement of the film. Its form is of a sort that usually isn't the lowest at this charge.", "r²SCAN": 0.072, "LAK": 0.075, "HSE06": 0.074}, {"note": "Its form leaves a lasting rearrangement of the film. Its form is of a sort that usually isn't the lowest at this charge. Its form relaxes to another structure in HSE06.", "r²SCAN": 0.069, "LAK": 0.071, "HSE06": 0.072}, {"note": "Its form leaves a lasting rearrangement of the film. Its form is of a sort that usually isn't the lowest at this charge.", "r²SCAN": 0.061, "LAK": 0.064, "HSE06": 0.063}, {"note": "Its form leaves a lasting rearrangement of the film. Its form is of a sort that usually isn't the lowest at this charge.", "r²SCAN": 0.072, "LAK": 0.075, "HSE06": 0.072}, {"note": "Its form is of a sort that usually isn't the lowest at this charge.", "r²SCAN": 0.056, "LAK": 0.059, "HSE06": 0.057}, {"note": "Its form is of a sort that usually isn't the lowest at this charge.", "r²SCAN": 0.04, "LAK": 0.041, "HSE06": 0.042}, {"note": "Its form is of a sort that usually isn't the lowest at this charge. Its form relaxes to another structure in HSE06.", "r²SCAN": 0.077, "LAK": 0.079, "HSE06": 0.079}, {"note": "Its form is of a sort that usually isn't the lowest at this charge.", "r²SCAN": 0.063, "LAK": 0.065, "HSE06": 0.064}, {"note": "Its form is of a sort that usually isn't the lowest at this charge.", "r²SCAN": 0.061, "LAK": 0.063, "HSE06": 0.062}, {"note": "Its form is of a sort that usually isn't the lowest at this charge.", "r²SCAN": 0.048, "LAK": 0.05, "HSE06": 0.049}, {"note": "Its form is of a sort that usually isn't the lowest at this charge.", "r²SCAN": 0.054, "LAK": 0.056, "HSE06": 0.056}, {"note": "Its form is of a sort that usually isn't the lowest at this charge.", "r²SCAN": 0.042, "LAK": 0.044, "HSE06": 0.044}, {"note": "Its form is of a sort that usually isn't the lowest at this charge.", "r²SCAN": 0.056, "LAK": 0.058, "HSE06": 0.058}, {"note": "Its form is of a sort that usually isn't the lowest at this charge.", "r²SCAN": 0.078, "LAK": 0.082, "HSE06": 0.079}, {"note": "Its form is of a sort that usually isn't the lowest at this charge.", "r²SCAN": 0.062, "LAK": 0.064, "HSE06": 0.064}, {"note": "Its form is of a sort that usually isn't the lowest at this charge.", "r²SCAN": 0.042, "LAK": 0.044, "HSE06": 0.043}, {"note": "Its form leaves a lasting rearrangement of the film. Its form is of a sort that usually isn't the lowest at this charge.", "r²SCAN": 0.04, "LAK": 0.042, "HSE06": 0.041}, {"note": "Its form is of a sort that usually isn't the lowest at this charge.", "r²SCAN": 0.07, "LAK": 0.072, "HSE06": 0.071}, {"note": "Its form is of a sort that usually isn't the lowest at this charge.", "r²SCAN": 0.058, "LAK": 0.06, "HSE06": 0.059}, {"note": "Its form is of a sort that usually isn't the lowest at this charge.", "r²SCAN": 0.055, "LAK": 0.058, "HSE06": 0.056}, {"note": "Its form is of a sort that usually isn't the lowest at this charge.", "r²SCAN": 0.038, "LAK": 0.039, "HSE06": 0.039}, {"note": "Its form is of a sort that usually isn't the lowest at this charge.", "r²SCAN": 0.035, "LAK": 0.036, "HSE06": 0.036}, {"note": "Its form leaves a lasting rearrangement of the film. Its form is of a sort that usually isn't the lowest at this charge.", "r²SCAN": 0.061, "LAK": 0.062, "HSE06": 0.063}], "agreement": {"margin": 0.002, "all methods": {"on_each_member's_sign": {"agree": 28, "disagree": 0}, "on_each_pair's_order": {"disagree": 0, "too_close_to_tell": 49}}, "LAK against r²SCAN": {"on_each_member's_sign": {"agree": 28, "disagree": 0}, "on_each_pair's_order": {"agree": 334, "disagree": 0, "too_close_to_tell": 44}, "mean_difference": 0.00218, "mean_absolute_difference_as_percent_of_the_mean_size": 3.9, "mean_absolute_difference_in_changes_between_members_as_percent_of_their_mean_size": 5.5}, "HSE06 against r²SCAN": {"on_each_member's_sign": {"agree": 28, "disagree": 0}, "on_each_pair's_order": {"agree": 332, "disagree": 0, "too_close_to_tell": 46}, "mean_difference": 0.0015, "mean_absolute_difference_as_percent_of_the_mean_size": 2.7, "mean_absolute_difference_in_changes_between_members_as_percent_of_their_mean_size": 4.6}}}, {"quantity": "the size of ²H's C_Q at a hydroxyl's H at charge +1, in MHz", "methods_and_checks": ["Plane-wave PAW DFT in VASP 6.6.1, with the potentials In_d, Ga_d_GW, Zn, O and H, at 450 eV, in a periodic amorphous cell of about 72 metal atoms, made self-consistent at the one k-point (¼, ¼, ¼). Each run begins with a rough one in PBEsol, which in a charged cell gives a BRMIX warning, as it starts from neutral atoms. Every run is a single point at a structure that r²SCAN relaxed in our DFT code, in a cell that a learned potential had quenched. A defect's structure is a minimum from a search about one site. It needn't be the lowest there, nor its charge the stable one. The cell has one defect for about 100 O, and a uniform background cancels any charge. Its O are matched to the perfect film's by the least movement, which also names any vacant site, and a distance from the defect is from the nearest of that site and its H. r²SCAN and LAK are meta-GGAs, and HSE06 is a screened hybrid. A quadrupole coupling, as NMR sees it, is C_Q = eQV_zz/h, where V_zz is the largest principal value in size of the electric field gradient at the nucleus, with the atoms at rest and no spin. η is that tensor's asymmetry, from 0 to 1, and near 1 the sign of C_Q means little. Q is 2.85783 for ²H, −25.58 for ¹⁷O, 772 for ¹¹⁵In, 107 for ⁷¹Ga and 122 for ⁶⁷Zn, in mb (Pyykkö, Mol. Phys. 116, 1328, 2018), the last good to 8%. The cores are frozen, so their polarisation is left out. The atoms described are any H, any hydroxyl's O, the nearest metal to any H on metal and, where electrons are trapped, the nearby metal or pair of metals whose spheres gain most s electrons in r²SCAN. Beside an H, those must also match the metals that hold the electrons in our DFT code. If that leaves no O or no metal, the most changed one is added, which is that within 4 Å whose 1s level the defect moves most, up or down. In, Ga and Zn count as bonded to O within 2.65, 2.35 and 2.5 Å, and to H within 2.45, 2.2 and 2.25, and H to O within 1.3. Against PySCF's r²SCAN with all electrons in 11 small molecules, the gradients at In, Ga and Zn were on average 10 to 12% too small with the usual potentials, and 2 to 4% with semicore ones, which free the next s and p shells. With either they were about 4% too small at O, and 3% too large at H. In four cells of amorphous InGaZnO₄, semicore potentials raised In's by 10%, Ga's by 9% and Zn's by 4%. No value here is corrected for that. In five defects' cells with the usual potentials, a cutoff of 600 eV or four k-points moved an element's in r²SCAN by under 1% on average. No larger cell was tried, and no second code has repeated a film. Against seven measured couplings of Zn, Ga and O in crystalline oxides and hydroxides, r²SCAN's median miss was 20%, which misses our bar of 15%, LAK's 20% and HSE06's 18%. r²SCAN's were 20 to 26% too small at three Ga, 43% at the one Zn, and up to 17% too large at three O. With semicore potentials, which we tried afterwards, its median miss was 18%. We found none at In or H, or in a film."], "members": [{"note": "Its form leaves a lasting rearrangement of the film.", "r²SCAN": 0.298, "LAK": 0.298, "HSE06": 0.3}, {"r²SCAN": 0.105, "LAK": 0.099, "HSE06": 0.104}, {"r²SCAN": 0.293, "LAK": 0.293, "HSE06": 0.295}, {"r²SCAN": 0.17, "LAK": 0.165, "HSE06": 0.171}, {"r²SCAN": 0.265, "LAK": 0.265, "HSE06": 0.267}, {"r²SCAN": 0.289, "LAK": 0.289, "HSE06": 0.291}, {"r²SCAN": 0.217, "LAK": 0.215, "HSE06": 0.218}, {"r²SCAN": 0.199, "LAK": 0.197, "HSE06": 0.199}, {"r²SCAN": 0.251, "LAK": 0.25}, {"LAK": 0.243}, {"r²SCAN": 0.224, "LAK": 0.222, "HSE06": 0.225}, {"note": "Its form leaves a lasting rearrangement of the film.", "r²SCAN": 0.287, "LAK": 0.287, "HSE06": 0.288}, {"note": "Its form lies over another that a wider search found at its site.", "r²SCAN": 0.229, "LAK": 0.228, "HSE06": 0.231}, {"r²SCAN": 0.194, "LAK": 0.191, "HSE06": 0.194}, {"r²SCAN": 0.193, "LAK": 0.191, "HSE06": 0.193}, {"r²SCAN": 0.224, "LAK": 0.223, "HSE06": 0.225}, {"note": "Its form relaxes to another structure in HSE06.", "r²SCAN": 0.276, "LAK": 0.277, "HSE06": 0.277}, {"r²SCAN": 0.261, "LAK": 0.26, "HSE06": 0.262}, {"note": "Its form leaves a lasting rearrangement of the film.", "r²SCAN": 0.305, "LAK": 0.306, "HSE06": 0.306}, {"note": "Its form leaves a lasting rearrangement of the film.", "r²SCAN": 0.159, "LAK": 0.154, "HSE06": 0.158}, {"note": "Its form relaxes to another structure in HSE06."}, {"r²SCAN": 0.257, "LAK": 0.256, "HSE06": 0.26}, {"r²SCAN": 0.279, "LAK": 0.279, "HSE06": 0.28}, {"r²SCAN": 0.18, "LAK": 0.177, "HSE06": 0.18}, {"r²SCAN": 0.259, "LAK": 0.258, "HSE06": 0.26}, {"note": "Its form lies over another that a wider search found at its site.", "r²SCAN": 0.28, "LAK": 0.28, "HSE06": 0.281}, {"r²SCAN": 0.276, "LAK": 0.276, "HSE06": 0.277}]}, {"quantity": "the size of ²H's C_Q at a hydroxyl's H at charge −1 (with two electrons trapped on metals), in MHz", "methods_and_checks": ["Plane-wave PAW DFT in VASP 6.6.1, with the potentials In_d, Ga_d_GW, Zn, O and H, at 450 eV, in a periodic amorphous cell of about 72 metal atoms, made self-consistent at the one k-point (¼, ¼, ¼). Each run begins with a rough one in PBEsol, which in a charged cell gives a BRMIX warning, as it starts from neutral atoms. Every run is a single point at a structure that r²SCAN relaxed in our DFT code, in a cell that a learned potential had quenched. A defect's structure is a minimum from a search about one site. It needn't be the lowest there, nor its charge the stable one. The cell has one defect for about 100 O, and a uniform background cancels any charge. Its O are matched to the perfect film's by the least movement, which also names any vacant site, and a distance from the defect is from the nearest of that site and its H. r²SCAN and LAK are meta-GGAs, and HSE06 is a screened hybrid. A quadrupole coupling, as NMR sees it, is C_Q = eQV_zz/h, where V_zz is the largest principal value in size of the electric field gradient at the nucleus, with the atoms at rest and no spin. η is that tensor's asymmetry, from 0 to 1, and near 1 the sign of C_Q means little. Q is 2.85783 for ²H, −25.58 for ¹⁷O, 772 for ¹¹⁵In, 107 for ⁷¹Ga and 122 for ⁶⁷Zn, in mb (Pyykkö, Mol. Phys. 116, 1328, 2018), the last good to 8%. The cores are frozen, so their polarisation is left out. The atoms described are any H, any hydroxyl's O, the nearest metal to any H on metal and, where electrons are trapped, the nearby metal or pair of metals whose spheres gain most s electrons in r²SCAN. Beside an H, those must also match the metals that hold the electrons in our DFT code. If that leaves no O or no metal, the most changed one is added, which is that within 4 Å whose 1s level the defect moves most, up or down. In, Ga and Zn count as bonded to O within 2.65, 2.35 and 2.5 Å, and to H within 2.45, 2.2 and 2.25, and H to O within 1.3. Against PySCF's r²SCAN with all electrons in 11 small molecules, the gradients at In, Ga and Zn were on average 10 to 12% too small with the usual potentials, and 2 to 4% with semicore ones, which free the next s and p shells. With either they were about 4% too small at O, and 3% too large at H. In four cells of amorphous InGaZnO₄, semicore potentials raised In's by 10%, Ga's by 9% and Zn's by 4%. No value here is corrected for that. In five defects' cells with the usual potentials, a cutoff of 600 eV or four k-points moved an element's in r²SCAN by under 1% on average. No larger cell was tried, and no second code has repeated a film. Against seven measured couplings of Zn, Ga and O in crystalline oxides and hydroxides, r²SCAN's median miss was 20%, which misses our bar of 15%, LAK's 20% and HSE06's 18%. r²SCAN's were 20 to 26% too small at three Ga, 43% at the one Zn, and up to 17% too large at three O. With semicore potentials, which we tried afterwards, its median miss was 18%. We found none at In or H, or in a film."], "members": [{"note": "Its form is shallow in r²SCAN, and may ionise in a larger cell. Its form is of a sort that in HSE06 is almost never as stable as charge +1, except in Ga-rich films with no In."}, {"note": "Its form is shallow in r²SCAN, and may ionise in a larger cell. Its form is of a sort that in HSE06 is almost never as stable as charge +1, except in Ga-rich films with no In.", "LAK": 0.239}, {"note": "Its form is shallow in r²SCAN, and may ionise in a larger cell. Its form leaves a lasting rearrangement of the film. Its form is of a sort that in HSE06 is almost never as stable as charge +1, except in Ga-rich films with no In.", "r²SCAN": 0.144, "LAK": 0.139, "HSE06": 0.143}, {"note": "Its form is shallow in r²SCAN, and may ionise in a larger cell. Its form is of a sort that in HSE06 is almost never as stable as charge +1, except in Ga-rich films with no In.", "r²SCAN": 0.282, "LAK": 0.283, "HSE06": 0.284}, {"note": "Its form leaves a lasting rearrangement of the film. Its form is of a sort that in HSE06 is almost never as stable as charge +1, except in Ga-rich films with no In.", "r²SCAN": 0.264, "LAK": 0.263, "HSE06": 0.265}, {"note": "Its form is shallow in r²SCAN, and may ionise in a larger cell. Its form is of a sort that in HSE06 is almost never as stable as charge +1, except in Ga-rich films with no In.", "LAK": 0.243, "HSE06": 0.245}, {"note": "Its form is shallow in r²SCAN, and may ionise in a larger cell. Its form is of a sort that in HSE06 is almost never as stable as charge +1, except in Ga-rich films with no In.", "r²SCAN": 0.267, "LAK": 0.265, "HSE06": 0.267}, {"note": "Its form is shallow in r²SCAN, and may ionise in a larger cell. Its form leaves a lasting rearrangement of the film. Its form is of a sort that in HSE06 is almost never as stable as charge +1, except in Ga-rich films with no In.", "r²SCAN": 0.22, "LAK": 0.218, "HSE06": 0.221}, {"note": "Its form is of a sort that in HSE06 is almost never as stable as charge +1, except in Ga-rich films with no In.", "r²SCAN": 0.207, "LAK": 0.204, "HSE06": 0.207}, {"note": "Its form is shallow in r²SCAN, and may ionise in a larger cell. Its form is of a sort that in HSE06 is almost never as stable as charge +1, except in Ga-rich films with no In.", "r²SCAN": 0.278, "LAK": 0.279, "HSE06": 0.28}, {"note": "Its form is shallow in r²SCAN, and may ionise in a larger cell. Its form is of a sort that in HSE06 is almost never as stable as charge +1, except in Ga-rich films with no In.", "r²SCAN": 0.258, "LAK": 0.258, "HSE06": 0.26}, {"note": "Its form leaves a lasting rearrangement of the film. Its form is of a sort that in HSE06 is almost never as stable as charge +1, except in Ga-rich films with no In.", "r²SCAN": 0.268, "LAK": 0.267, "HSE06": 0.27}, {"note": "Its form is shallow in r²SCAN, and may ionise in a larger cell. Its form is of a sort that in HSE06 is almost never as stable as charge +1, except in Ga-rich films with no In.", "r²SCAN": 0.257, "LAK": 0.256, "HSE06": 0.259}, {"note": "Its form is of a sort that in HSE06 is almost never as stable as charge +1, except in Ga-rich films with no In.", "r²SCAN": 0.257, "HSE06": 0.258}, {"note": "Its form is shallow in r²SCAN, and may ionise in a larger cell. Its form leaves a lasting rearrangement of the film. Its form is of a sort that in HSE06 is almost never as stable as charge +1, except in Ga-rich films with no In. Its form relaxes to another structure in HSE06.", "r²SCAN": 0.25, "LAK": 0.249, "HSE06": 0.251}, {"note": "Its form is shallow in r²SCAN, and may ionise in a larger cell. Its form leaves a lasting rearrangement of the film. Its form is of a sort that in HSE06 is almost never as stable as charge +1, except in Ga-rich films with no In. Its form relaxes to another structure in HSE06."}, {"note": "Its form is of a sort that in HSE06 is almost never as stable as charge +1, except in Ga-rich films with no In.", "r²SCAN": 0.248, "HSE06": 0.249}, {"note": "Its form is shallow in r²SCAN, and may ionise in a larger cell. Its form is of a sort that in HSE06 is almost never as stable as charge +1, except in Ga-rich films with no In.", "r²SCAN": 0.252, "LAK": 0.251}, {"note": "Its form leaves a lasting rearrangement of the film. Its form is of a sort that in HSE06 is almost never as stable as charge +1, except in Ga-rich films with no In.", "r²SCAN": 0.294, "LAK": 0.295, "HSE06": 0.297}, {"note": "Its form is shallow in r²SCAN, and may ionise in a larger cell. Its form leaves a lasting rearrangement of the film. Its form is of a sort that in HSE06 is almost never as stable as charge +1, except in Ga-rich films with no In. Its form relaxes to another structure in HSE06.", "r²SCAN": 0.282, "LAK": 0.282, "HSE06": 0.284}, {"note": "Its form is shallow in r²SCAN, and may ionise in a larger cell. Its form lies over another that a wider search found at its site. Its form is of a sort that in HSE06 is almost never as stable as charge +1, except in Ga-rich films with no In.", "r²SCAN": 0.262, "LAK": 0.261, "HSE06": 0.262}, {"note": "Its form leaves a lasting rearrangement of the film. Its form is of a sort that in HSE06 is almost never as stable as charge +1, except in Ga-rich films with no In.", "r²SCAN": 0.3, "LAK": 0.3, "HSE06": 0.302}, {"note": "Its form is shallow in r²SCAN, and may ionise in a larger cell. Its form is of a sort that in HSE06 is almost never as stable as charge +1, except in Ga-rich films with no In.", "r²SCAN": 0.274, "LAK": 0.274, "HSE06": 0.276}, {"note": "Its form leaves a lasting rearrangement of the film. Its form is of a sort that in HSE06 is almost never as stable as charge +1, except in Ga-rich films with no In.", "r²SCAN": 0.275, "LAK": 0.274, "HSE06": 0.277}, {"note": "Its form is shallow in r²SCAN, and may ionise in a larger cell. Its form lies over another that a wider search found at its site. Its form is of a sort that in HSE06 is almost never as stable as charge +1, except in Ga-rich films with no In.", "r²SCAN": 0.263, "LAK": 0.263, "HSE06": 0.266}, {"note": "Its form is shallow in r²SCAN, and may ionise in a larger cell. Its form lies over another that a wider search found at its site. Its form is of a sort that in HSE06 is almost never as stable as charge +1, except in Ga-rich films with no In.", "r²SCAN": 0.179, "LAK": 0.176, "HSE06": 0.18}, {"note": "Its form is shallow in r²SCAN, and may ionise in a larger cell. Its form is of a sort that in HSE06 is almost never as stable as charge +1, except in Ga-rich films with no In.", "r²SCAN": 0.117, "LAK": 0.111, "HSE06": 0.116}, {"note": "Its form is shallow in r²SCAN, and may ionise in a larger cell. Its form leaves a lasting rearrangement of the film. Its form is of a sort that in HSE06 is almost never as stable as charge +1, except in Ga-rich films with no In.", "r²SCAN": 0.293, "LAK": 0.294, "HSE06": 0.295}]}, {"quantity": "the size of ¹¹⁵In's C_Q at a metal with a share of the trapped electrons at charge −1 (with two electrons trapped on metals), in MHz", "methods_and_checks": ["Plane-wave PAW DFT in VASP 6.6.1, with the potentials In_d, Ga_d_GW, Zn, O and H, at 450 eV, in a periodic amorphous cell of about 72 metal atoms, made self-consistent at the one k-point (¼, ¼, ¼). Each run begins with a rough one in PBEsol, which in a charged cell gives a BRMIX warning, as it starts from neutral atoms. Every run is a single point at a structure that r²SCAN relaxed in our DFT code, in a cell that a learned potential had quenched. A defect's structure is a minimum from a search about one site. It needn't be the lowest there, nor its charge the stable one. The cell has one defect for about 100 O, and a uniform background cancels any charge. Its O are matched to the perfect film's by the least movement, which also names any vacant site, and a distance from the defect is from the nearest of that site and its H. r²SCAN and LAK are meta-GGAs, and HSE06 is a screened hybrid. A quadrupole coupling, as NMR sees it, is C_Q = eQV_zz/h, where V_zz is the largest principal value in size of the electric field gradient at the nucleus, with the atoms at rest and no spin. η is that tensor's asymmetry, from 0 to 1, and near 1 the sign of C_Q means little. Q is 2.85783 for ²H, −25.58 for ¹⁷O, 772 for ¹¹⁵In, 107 for ⁷¹Ga and 122 for ⁶⁷Zn, in mb (Pyykkö, Mol. Phys. 116, 1328, 2018), the last good to 8%. The cores are frozen, so their polarisation is left out. The atoms described are any H, any hydroxyl's O, the nearest metal to any H on metal and, where electrons are trapped, the nearby metal or pair of metals whose spheres gain most s electrons in r²SCAN. Beside an H, those must also match the metals that hold the electrons in our DFT code. If that leaves no O or no metal, the most changed one is added, which is that within 4 Å whose 1s level the defect moves most, up or down. In, Ga and Zn count as bonded to O within 2.65, 2.35 and 2.5 Å, and to H within 2.45, 2.2 and 2.25, and H to O within 1.3. Against PySCF's r²SCAN with all electrons in 11 small molecules, the gradients at In, Ga and Zn were on average 10 to 12% too small with the usual potentials, and 2 to 4% with semicore ones, which free the next s and p shells. With either they were about 4% too small at O, and 3% too large at H. In four cells of amorphous InGaZnO₄, semicore potentials raised In's by 10%, Ga's by 9% and Zn's by 4%. No value here is corrected for that. In five defects' cells with the usual potentials, a cutoff of 600 eV or four k-points moved an element's in r²SCAN by under 1% on average. No larger cell was tried, and no second code has repeated a film. Against seven measured couplings of Zn, Ga and O in crystalline oxides and hydroxides, r²SCAN's median miss was 20%, which misses our bar of 15%, LAK's 20% and HSE06's 18%. r²SCAN's were 20 to 26% too small at three Ga, 43% at the one Zn, and up to 17% too large at three O. With semicore potentials, which we tried afterwards, its median miss was 18%. We found none at In or H, or in a film."], "members": [{"note": "Its form is shallow in r²SCAN, and may ionise in a larger cell. Its form is of a sort that in HSE06 is almost never as stable as charge +1, except in Ga-rich films with no In.", "LAK": 177.0, "HSE06": 185.0}, {"note": "Its form is shallow in r²SCAN, and may ionise in a larger cell. Its form is of a sort that in HSE06 is almost never as stable as charge +1, except in Ga-rich films with no In.", "r²SCAN": 250.0, "LAK": 257.0, "HSE06": 269.0}, {"member": "cell 1, site 120, In 20 (3 O)", "note": "Its form is shallow in r²SCAN, and may ionise in a larger cell. Its form is of a sort that in HSE06 is almost never as stable as charge +1, except in Ga-rich films with no In.", "r²SCAN": 371.0, "LAK": 376.0, "HSE06": 395.0}, {"member": "cell 1, site 154, In 21 (3 O)", "note": "Its form is shallow in r²SCAN, and may ionise in a larger cell. Its form leaves a lasting rearrangement of the film. Its form is of a sort that in HSE06 is almost never as stable as charge +1, except in Ga-rich films with no In.", "r²SCAN": 419.0, "LAK": 427.0, "HSE06": 443.0}, {"member": "cell 1, site 154, In 32 (4 O)", "note": "Its form is shallow in r²SCAN, and may ionise in a larger cell. Its form leaves a lasting rearrangement of the film. Its form is of a sort that in HSE06 is almost never as stable as charge +1, except in Ga-rich films with no In.", "r²SCAN": 288.0, "LAK": 290.0, "HSE06": 305.0}, {"member": "cell 1, site 99, In 20 (4 O)", "note": "Its form is shallow in r²SCAN, and may ionise in a larger cell. Its form is of a sort that in HSE06 is almost never as stable as charge +1, except in Ga-rich films with no In.", "r²SCAN": 297.0, "LAK": 300.0, "HSE06": 318.0}, {"member": "cell 1, site 99, In 6 (3 O)", "note": "Its form is shallow in r²SCAN, and may ionise in a larger cell. Its form is of a sort that in HSE06 is almost never as stable as charge +1, except in Ga-rich films with no In.", "r²SCAN": 222.0, "LAK": 234.0}, {"member": "cell 2, site 140, In 16 (4 O)", "note": "Its form leaves a lasting rearrangement of the film. Its form is of a sort that in HSE06 is almost never as stable as charge +1, except in Ga-rich films with no In.", "r²SCAN": 316.0, "LAK": 324.0}, {"member": "cell 2, site 140, In 8 (4 O)", "note": "Its form leaves a lasting rearrangement of the film. Its form is of a sort that in HSE06 is almost never as stable as charge +1, except in Ga-rich films with no In.", "r²SCAN": 328.0, "LAK": 339.0, "HSE06": 349.0}, {"member": "cell 2, site 143, In 26 (5 O)", "note": "Its form is shallow in r²SCAN, and may ionise in a larger cell. Its form is of a sort that in HSE06 is almost never as stable as charge +1, except in Ga-rich films with no In.", "r²SCAN": 99.0, "LAK": 118.0, "HSE06": 118.0}, {"member": "cell 2, site 143, In 4 (4 O)", "note": "Its form is shallow in r²SCAN, and may ionise in a larger cell. Its form is of a sort that in HSE06 is almost never as stable as charge +1, except in Ga-rich films with no In.", "r²SCAN": 237.0, "HSE06": 259.0}, {"member": "cell 2, site 145, In 8 (3 O)", "note": "Its form is shallow in r²SCAN, and may ionise in a larger cell. Its form is of a sort that in HSE06 is almost never as stable as charge +1, except in Ga-rich films with no In.", "r²SCAN": 223.0, "LAK": 238.0, "HSE06": 245.0}, {"member": "cell 2, site 148, In 7 (3 O)", "note": "Its form is shallow in r²SCAN, and may ionise in a larger cell. Its form leaves a lasting rearrangement of the film. Its form is of a sort that in HSE06 is almost never as stable as charge +1, except in Ga-rich films with no In.", "r²SCAN": 284.0, "LAK": 287.0, "HSE06": 305.0}, {"member": "cell 3, site 135, In 5 (5 O)", "note": "Its form is shallow in r²SCAN, and may ionise in a larger cell. Its form is of a sort that in HSE06 is almost never as stable as charge +1, except in Ga-rich films with no In.", "r²SCAN": 157.0, "LAK": 169.0, "HSE06": 176.0}, {"member": "cell 3, site 78, In 7 (4 O)", "note": "Its form is shallow in r²SCAN, and may ionise in a larger cell. Its form is of a sort that in HSE06 is almost never as stable as charge +1, except in Ga-rich films with no In.", "r²SCAN": 201.0, "LAK": 217.0, "HSE06": 223.0}, {"member": "cell 3, site 82, In 22 (4 O)", "note": "Its form leaves a lasting rearrangement of the film. Its form is of a sort that in HSE06 is almost never as stable as charge +1, except in Ga-rich films with no In.", "r²SCAN": 345.0, "LAK": 357.0, "HSE06": 366.0}, {"member": "cell 3, site 82, In 28 (4 O)", "note": "Its form leaves a lasting rearrangement of the film. Its form is of a sort that in HSE06 is almost never as stable as charge +1, except in Ga-rich films with no In.", "r²SCAN": 220.0, "LAK": 225.0, "HSE06": 235.0}, {"member": "cell 4, site 103, In 35 (5 O)", "note": "Its form is shallow in r²SCAN, and may ionise in a larger cell. Its form is of a sort that in HSE06 is almost never as stable as charge +1, except in Ga-rich films with no In.", "r²SCAN": 180.0, "LAK": 196.0, "HSE06": 200.0}, {"member": "cell 4, site 139, In 29 (3 O)", "note": "Its form is of a sort that in HSE06 is almost never as stable as charge +1, except in Ga-rich films with no In.", "r²SCAN": 410.0, "LAK": 419.0, "HSE06": 439.0}, {"member": "cell 4, site 155, In 0 (4 O)", "note": "Its form is shallow in r²SCAN, and may ionise in a larger cell. Its form leaves a lasting rearrangement of the film. Its form is of a sort that in HSE06 is almost never as stable as charge +1, except in Ga-rich films with no In. Its form relaxes to another structure in HSE06.", "r²SCAN": 227.0, "LAK": 242.0}, {"member": "cell 4, site 155, In 11 (4 O)", "note": "Its form is shallow in r²SCAN, and may ionise in a larger cell. Its form leaves a lasting rearrangement of the film. Its form is of a sort that in HSE06 is almost never as stable as charge +1, except in Ga-rich films with no In. Its form relaxes to another structure in HSE06.", "r²SCAN": 259.0, "LAK": 264.0, "HSE06": 279.0}, {"member": "cell 4, site 73, In 18 (5 O)", "note": "Its form is shallow in r²SCAN, and may ionise in a larger cell. Its form leaves a lasting rearrangement of the film. Its form is of a sort that in HSE06 is almost never as stable as charge +1, except in Ga-rich films with no In. Its form relaxes to another structure in HSE06."}, {"member": "cell 4, site 73, In 24 (3 O)", "note": "Its form is shallow in r²SCAN, and may ionise in a larger cell. Its form leaves a lasting rearrangement of the film. Its form is of a sort that in HSE06 is almost never as stable as charge +1, except in Ga-rich films with no In. Its form relaxes to another structure in HSE06."}, {"member": "cell 5, site 165, In 23 (3 O)", "note": "Its form is of a sort that in HSE06 is almost never as stable as charge +1, except in Ga-rich films with no In.", "r²SCAN": 410.0, "LAK": 419.0, "HSE06": 435.0}, {"member": "cell 5, site 79, In 24 (4 O)", "note": "Its form is shallow in r²SCAN, and may ionise in a larger cell. Its form is of a sort that in HSE06 is almost never as stable as charge +1, except in Ga-rich films with no In.", "r²SCAN": 193.0, "LAK": 211.0, "HSE06": 214.0}, {"member": "cell 5, site 82, In 34 (3 O)", "note": "Its form leaves a lasting rearrangement of the film. Its form is of a sort that in HSE06 is almost never as stable as charge +1, except in Ga-rich films with no In.", "r²SCAN": 369.0, "LAK": 380.0, "HSE06": 390.0}, {"member": "cell 5, site 86, In 11 (3 O)", "note": "Its form is shallow in r²SCAN, and may ionise in a larger cell. Its form leaves a lasting rearrangement of the film. Its form is of a sort that in HSE06 is almost never as stable as charge +1, except in Ga-rich films with no In. Its form relaxes to another structure in HSE06.", "r²SCAN": 303.0, "LAK": 308.0, "HSE06": 319.0}, {"member": "cell 5, site 86, In 2 (5 O)", "note": "Its form is shallow in r²SCAN, and may ionise in a larger cell. Its form leaves a lasting rearrangement of the film. Its form is of a sort that in HSE06 is almost never as stable as charge +1, except in Ga-rich films with no In. Its form relaxes to another structure in HSE06.", "r²SCAN": 93.0, "HSE06": 98.0}, {"member": "cell 6, site 90, In 30 (4 O)", "note": "Its form leaves a lasting rearrangement of the film. Its form is of a sort that in HSE06 is almost never as stable as charge +1, except in Ga-rich films with no In.", "r²SCAN": 220.0, "LAK": 232.0}, {"member": "cell 6, site 99, In 28 (4 O)", "note": "Its form leaves a lasting rearrangement of the film. Its form is of a sort that in HSE06 is almost never as stable as charge +1, except in Ga-rich films with no In.", "r²SCAN": 238.0, "LAK": 249.0, "HSE06": 256.0}, {"member": "cell 7, site 147, In 23 (5 O)", "note": "Its form is shallow in r²SCAN, and may ionise in a larger cell. Its form is of a sort that in HSE06 is almost never as stable as charge +1, except in Ga-rich films with no In.", "r²SCAN": 244.0, "LAK": 260.0, "HSE06": 269.0}, {"member": "cell 7, site 147, In 26 (4 O)", "note": "Its form is shallow in r²SCAN, and may ionise in a larger cell. Its form is of a sort that in HSE06 is almost never as stable as charge +1, except in Ga-rich films with no In.", "r²SCAN": 225.0, "LAK": 244.0, "HSE06": 249.0}, {"member": "cell 7, site 76, In 1 (5 O)", "note": "Its form is shallow in r²SCAN, and may ionise in a larger cell. Its form leaves a lasting rearrangement of the film. Its form is of a sort that in HSE06 is almost never as stable as charge +1, except in Ga-rich films with no In.", "r²SCAN": 354.0, "LAK": 370.0, "HSE06": 381.0}, {"member": "cell 7, site 76, In 11 (4 O)", "note": "Its form is shallow in r²SCAN, and may ionise in a larger cell. Its form leaves a lasting rearrangement of the film. Its form is of a sort that in HSE06 is almost never as stable as charge +1, except in Ga-rich films with no In.", "r²SCAN": 293.0, "LAK": 298.0, "HSE06": 311.0}]}, {"quantity": "the size of ¹¹⁵In's C_Q at the nearest metal to an H on metal at charge −1, in MHz", "methods_and_checks": ["Plane-wave PAW DFT in VASP 6.6.1, with the potentials In_d, Ga_d_GW, Zn, O and H, at 450 eV, in a periodic amorphous cell of about 72 metal atoms, made self-consistent at the one k-point (¼, ¼, ¼). Each run begins with a rough one in PBEsol, which in a charged cell gives a BRMIX warning, as it starts from neutral atoms. Every run is a single point at a structure that r²SCAN relaxed in our DFT code, in a cell that a learned potential had quenched. A defect's structure is a minimum from a search about one site. It needn't be the lowest there, nor its charge the stable one. The cell has one defect for about 100 O, and a uniform background cancels any charge. Its O are matched to the perfect film's by the least movement, which also names any vacant site, and a distance from the defect is from the nearest of that site and its H. r²SCAN and LAK are meta-GGAs, and HSE06 is a screened hybrid. A quadrupole coupling, as NMR sees it, is C_Q = eQV_zz/h, where V_zz is the largest principal value in size of the electric field gradient at the nucleus, with the atoms at rest and no spin. η is that tensor's asymmetry, from 0 to 1, and near 1 the sign of C_Q means little. Q is 2.85783 for ²H, −25.58 for ¹⁷O, 772 for ¹¹⁵In, 107 for ⁷¹Ga and 122 for ⁶⁷Zn, in mb (Pyykkö, Mol. Phys. 116, 1328, 2018), the last good to 8%. The cores are frozen, so their polarisation is left out. The atoms described are any H, any hydroxyl's O, the nearest metal to any H on metal and, where electrons are trapped, the nearby metal or pair of metals whose spheres gain most s electrons in r²SCAN. Beside an H, those must also match the metals that hold the electrons in our DFT code. If that leaves no O or no metal, the most changed one is added, which is that within 4 Å whose 1s level the defect moves most, up or down. In, Ga and Zn count as bonded to O within 2.65, 2.35 and 2.5 Å, and to H within 2.45, 2.2 and 2.25, and H to O within 1.3. Against PySCF's r²SCAN with all electrons in 11 small molecules, the gradients at In, Ga and Zn were on average 10 to 12% too small with the usual potentials, and 2 to 4% with semicore ones, which free the next s and p shells. With either they were about 4% too small at O, and 3% too large at H. In four cells of amorphous InGaZnO₄, semicore potentials raised In's by 10%, Ga's by 9% and Zn's by 4%. No value here is corrected for that. In five defects' cells with the usual potentials, a cutoff of 600 eV or four k-points moved an element's in r²SCAN by under 1% on average. No larger cell was tried, and no second code has repeated a film. Against seven measured couplings of Zn, Ga and O in crystalline oxides and hydroxides, r²SCAN's median miss was 20%, which misses our bar of 15%, LAK's 20% and HSE06's 18%. r²SCAN's were 20 to 26% too small at three Ga, 43% at the one Zn, and up to 17% too large at three O. With semicore potentials, which we tried afterwards, its median miss was 18%. We found none at In or H, or in a film."], "members": [{"note": "Its form is of a sort that usually isn't the lowest at this charge.", "r²SCAN": 418.0, "LAK": 409.0, "HSE06": 438.0}, {"member": "cell 1, site 154, In 17 (5 O and 1 H)", "note": "Its form is of a sort that usually isn't the lowest at this charge.", "r²SCAN": 575.0, "LAK": 571.0, "HSE06": 606.0}, {"member": "cell 2, site 143, In 28 (5 O and 1 H)", "note": "Its form leaves a lasting rearrangement of the film. Its form is of a sort that usually isn't the lowest at this charge.", "r²SCAN": 280.0, "LAK": 281.0, "HSE06": 290.0}, {"member": "cell 2, site 148, In 19 (5 O and 1 H)", "note": "Its form leaves a lasting rearrangement of the film. Its form is of a sort that usually isn't the lowest at this charge.", "r²SCAN": 267.0, "LAK": 268.0, "HSE06": 280.0}, {"member": "cell 3, site 135, In 27 (5 O and 1 H)", "note": "Its form is of a sort that usually isn't the lowest at this charge.", "r²SCAN": 453.0, "LAK": 446.0, "HSE06": 474.0}, {"member": "cell 4, site 139, In 32 (5 O and 1 H)", "note": "Its form is of a sort that usually isn't the lowest at this charge.", "r²SCAN": 234.0, "LAK": 235.0, "HSE06": 244.0}, {"member": "cell 6, site 90, In 26 (4 O and 1 H)", "note": "Its form leaves a lasting rearrangement of the film. Its form is of a sort that usually isn't the lowest at this charge.", "r²SCAN": 258.0, "LAK": 255.0, "HSE06": 272.0}, {"member": "cell 6, site 99, In 0 (4 O and 1 H)", "note": "Its form is of a sort that usually isn't the lowest at this charge.", "r²SCAN": 418.0, "LAK": 417.0, "HSE06": 439.0}, {"member": "cell 7, site 103, In 5 (4 O and 1 H)", "note": "Its form is of a sort that usually isn't the lowest at this charge.", "r²SCAN": 203.0, "LAK": 204.0, "HSE06": 211.0}, {"member": "cell 7, site 147, In 26 (5 O and 1 H)", "note": "Its form is of a sort that usually isn't the lowest at this charge.", "r²SCAN": 178.0, "LAK": 180.0, "HSE06": 185.0}], "agreement": {"margin": 2.0, "all methods": {"on_each_member's_sign": {"agree": 10, "disagree": 0}, "on_each_pair's_order": {"agree": 44, "disagree": 0, "too_close_to_tell": 1}}, "LAK against r²SCAN": {"on_each_member's_sign": {"agree": 10, "disagree": 0}, "on_each_pair's_order": {"agree": 44, "disagree": 0, "too_close_to_tell": 1}, "mean_difference": -1.8, "mean_absolute_difference_as_percent_of_the_mean_size": 0.9, "mean_absolute_difference_in_changes_between_members_as_percent_of_their_mean_size": 2.9}, "HSE06 against r²SCAN": {"on_each_member's_sign": {"agree": 10, "disagree": 0}, "on_each_pair's_order": {"agree": 44, "disagree": 0, "too_close_to_tell": 1}, "mean_difference": 15.5, "mean_absolute_difference_as_percent_of_the_mean_size": 4.7, "mean_absolute_difference_in_changes_between_members_as_percent_of_their_mean_size": 5.8}}}, {"quantity": "the size of ¹⁷O's C_Q at a hydroxyl's O at charge +1, in MHz", "methods_and_checks": ["Plane-wave PAW DFT in VASP 6.6.1, with the potentials In_d, Ga_d_GW, Zn, O and H, at 450 eV, in a periodic amorphous cell of about 72 metal atoms, made self-consistent at the one k-point (¼, ¼, ¼). Each run begins with a rough one in PBEsol, which in a charged cell gives a BRMIX warning, as it starts from neutral atoms. Every run is a single point at a structure that r²SCAN relaxed in our DFT code, in a cell that a learned potential had quenched. A defect's structure is a minimum from a search about one site. It needn't be the lowest there, nor its charge the stable one. The cell has one defect for about 100 O, and a uniform background cancels any charge. Its O are matched to the perfect film's by the least movement, which also names any vacant site, and a distance from the defect is from the nearest of that site and its H. r²SCAN and LAK are meta-GGAs, and HSE06 is a screened hybrid. A quadrupole coupling, as NMR sees it, is C_Q = eQV_zz/h, where V_zz is the largest principal value in size of the electric field gradient at the nucleus, with the atoms at rest and no spin. η is that tensor's asymmetry, from 0 to 1, and near 1 the sign of C_Q means little. Q is 2.85783 for ²H, −25.58 for ¹⁷O, 772 for ¹¹⁵In, 107 for ⁷¹Ga and 122 for ⁶⁷Zn, in mb (Pyykkö, Mol. Phys. 116, 1328, 2018), the last good to 8%. The cores are frozen, so their polarisation is left out. The atoms described are any H, any hydroxyl's O, the nearest metal to any H on metal and, where electrons are trapped, the nearby metal or pair of metals whose spheres gain most s electrons in r²SCAN. Beside an H, those must also match the metals that hold the electrons in our DFT code. If that leaves no O or no metal, the most changed one is added, which is that within 4 Å whose 1s level the defect moves most, up or down. In, Ga and Zn count as bonded to O within 2.65, 2.35 and 2.5 Å, and to H within 2.45, 2.2 and 2.25, and H to O within 1.3. Against PySCF's r²SCAN with all electrons in 11 small molecules, the gradients at In, Ga and Zn were on average 10 to 12% too small with the usual potentials, and 2 to 4% with semicore ones, which free the next s and p shells. With either they were about 4% too small at O, and 3% too large at H. In four cells of amorphous InGaZnO₄, semicore potentials raised In's by 10%, Ga's by 9% and Zn's by 4%. No value here is corrected for that. In five defects' cells with the usual potentials, a cutoff of 600 eV or four k-points moved an element's in r²SCAN by under 1% on average. No larger cell was tried, and no second code has repeated a film. Against seven measured couplings of Zn, Ga and O in crystalline oxides and hydroxides, r²SCAN's median miss was 20%, which misses our bar of 15%, LAK's 20% and HSE06's 18%. r²SCAN's were 20 to 26% too small at three Ga, 43% at the one Zn, and up to 17% too large at three O. With semicore potentials, which we tried afterwards, its median miss was 18%. We found none at In or H, or in a film."], "members": [{"member": "cell 1, site 120, O 120 (In2Zn)", "note": "Its form leaves a lasting rearrangement of the film.", "r²SCAN": 6.36, "LAK": 6.68, "HSE06": 6.34}, {"member": "cell 1, site 154, O 105 (In2Zn)", "r²SCAN": 2.44, "LAK": 2.82, "HSE06": 2.39}, {"member": "cell 1, site 99, O 111 (In2Zn)", "r²SCAN": 6.6, "LAK": 6.99, "HSE06": 6.53}, {"member": "cell 2, site 140, O 149 (Zn3)", "r²SCAN": 3.61, "LAK": 3.91, "HSE06": 3.68}, {"member": "cell 2, site 143, O 118 (InZn2)", "r²SCAN": 5.32, "LAK": 5.73, "HSE06": 5.29}, {"member": "cell 2, site 145, O 127 (In3)", "r²SCAN": 5.68, "LAK": 6.05, "HSE06": 5.6}, {"member": "cell 2, site 148, O 162 (InGaZn)", "r²SCAN": 5.08, "LAK": 5.37, "HSE06": 5.1}, {"member": "cell 3, site 132, O 81 (In2Zn)", "r²SCAN": 4.77, "LAK": 4.78, "HSE06": 4.83}, {"member": "cell 3, site 135, O 143 (In2Zn)", "r²SCAN": 5.13, "HSE06": 5.19}, {"member": "cell 3, site 78, O 91 (InZn)", "r²SCAN": 6.22, "LAK": 6.08, "HSE06": 6.37}, {"member": "cell 3, site 82, O 100 (In2)", "r²SCAN": 4.36, "LAK": 4.68, "HSE06": 4.35}, {"member": "cell 4, site 103, O 163 (In2Zn)", "note": "Its form leaves a lasting rearrangement of the film.", "r²SCAN": 6.02, "LAK": 6.35, "HSE06": 5.99}, {"member": "cell 4, site 139, O 81 (GaZn)", "note": "Its form lies over another that a wider search found at its site.", "r²SCAN": 5.32}, {"member": "cell 4, site 155, O 96 (In3)", "r²SCAN": 4.28, "LAK": 4.64, "HSE06": 4.23}, {"member": "cell 4, site 73, O 142 (In3)", "r²SCAN": 4.48, "LAK": 4.83, "HSE06": 4.44}, {"member": "cell 5, site 165, O 105 (GaZn2)", "r²SCAN": 4.9, "LAK": 5.09, "HSE06": 4.99}, {"member": "cell 5, site 79, O 149 (InGaZn)", "note": "Its form relaxes to another structure in HSE06.", "r²SCAN": 5.94, "LAK": 6.18, "HSE06": 5.99}, {"member": "cell 5, site 82, O 82 (In3)", "r²SCAN": 5.48, "LAK": 5.79, "HSE06": 5.46}, {"member": "cell 5, site 86, O 123 (In3)", "note": "Its form leaves a lasting rearrangement of the film.", "r²SCAN": 6.91, "LAK": 7.15, "HSE06": 6.93}, {"member": "cell 6, site 148, O 120 (InGa)", "note": "Its form leaves a lasting rearrangement of the film.", "r²SCAN": 5.76, "LAK": 5.64, "HSE06": 5.9}, {"member": "cell 6, site 90, O 90 (In2)", "note": "Its form relaxes to another structure in HSE06."}, {"member": "cell 6, site 99, O 129 (InZn)", "r²SCAN": 5.92, "LAK": 6.14, "HSE06": 6.04}, {"member": "cell 7, site 103, O 81 (In2Zn)", "r²SCAN": 6.58, "LAK": 6.86, "HSE06": 6.62}, {"member": "cell 7, site 112, O 93 (In2Zn)", "r²SCAN": 4.28, "LAK": 4.57, "HSE06": 4.27}, {"member": "cell 7, site 147, O 114 (In3)", "r²SCAN": 5.4, "LAK": 5.7, "HSE06": 5.38}, {"member": "cell 7, site 76, O 139 (Zn2)", "note": "Its form lies over another that a wider search found at its site.", "r²SCAN": 6.59, "LAK": 6.5}, {"member": "cell 7, site 76, from a later search, O 139 (Zn3)", "LAK": 5.99, "HSE06": 5.81}]}, {"quantity": "the size of ¹⁷O's C_Q at a hydroxyl's O at charge −1 (with two electrons trapped on metals), in MHz", "methods_and_checks": ["Plane-wave PAW DFT in VASP 6.6.1, with the potentials In_d, Ga_d_GW, Zn, O and H, at 450 eV, in a periodic amorphous cell of about 72 metal atoms, made self-consistent at the one k-point (¼, ¼, ¼). Each run begins with a rough one in PBEsol, which in a charged cell gives a BRMIX warning, as it starts from neutral atoms. Every run is a single point at a structure that r²SCAN relaxed in our DFT code, in a cell that a learned potential had quenched. A defect's structure is a minimum from a search about one site. It needn't be the lowest there, nor its charge the stable one. The cell has one defect for about 100 O, and a uniform background cancels any charge. Its O are matched to the perfect film's by the least movement, which also names any vacant site, and a distance from the defect is from the nearest of that site and its H. r²SCAN and LAK are meta-GGAs, and HSE06 is a screened hybrid. A quadrupole coupling, as NMR sees it, is C_Q = eQV_zz/h, where V_zz is the largest principal value in size of the electric field gradient at the nucleus, with the atoms at rest and no spin. η is that tensor's asymmetry, from 0 to 1, and near 1 the sign of C_Q means little. Q is 2.85783 for ²H, −25.58 for ¹⁷O, 772 for ¹¹⁵In, 107 for ⁷¹Ga and 122 for ⁶⁷Zn, in mb (Pyykkö, Mol. Phys. 116, 1328, 2018), the last good to 8%. The cores are frozen, so their polarisation is left out. The atoms described are any H, any hydroxyl's O, the nearest metal to any H on metal and, where electrons are trapped, the nearby metal or pair of metals whose spheres gain most s electrons in r²SCAN. Beside an H, those must also match the metals that hold the electrons in our DFT code. If that leaves no O or no metal, the most changed one is added, which is that within 4 Å whose 1s level the defect moves most, up or down. In, Ga and Zn count as bonded to O within 2.65, 2.35 and 2.5 Å, and to H within 2.45, 2.2 and 2.25, and H to O within 1.3. Against PySCF's r²SCAN with all electrons in 11 small molecules, the gradients at In, Ga and Zn were on average 10 to 12% too small with the usual potentials, and 2 to 4% with semicore ones, which free the next s and p shells. With either they were about 4% too small at O, and 3% too large at H. In four cells of amorphous InGaZnO₄, semicore potentials raised In's by 10%, Ga's by 9% and Zn's by 4%. No value here is corrected for that. In five defects' cells with the usual potentials, a cutoff of 600 eV or four k-points moved an element's in r²SCAN by under 1% on average. No larger cell was tried, and no second code has repeated a film. Against seven measured couplings of Zn, Ga and O in crystalline oxides and hydroxides, r²SCAN's median miss was 20%, which misses our bar of 15%, LAK's 20% and HSE06's 18%. r²SCAN's were 20 to 26% too small at three Ga, 43% at the one Zn, and up to 17% too large at three O. With semicore potentials, which we tried afterwards, its median miss was 18%. We found none at In or H, or in a film."], "members": [{"note": "Its form is shallow in r²SCAN, and may ionise in a larger cell. Its form is of a sort that in HSE06 is almost never as stable as charge +1, except in Ga-rich films with no In.", "r²SCAN": 5.78, "LAK": 6.09, "HSE06": 5.8}, {"member": "cell 1, site 120, O 141 (InZn)", "note": "Its form is shallow in r²SCAN, and may ionise in a larger cell. Its form is of a sort that in HSE06 is almost never as stable as charge +1, except in Ga-rich films with no In.", "r²SCAN": 5.06, "LAK": 5.38, "HSE06": 5.03}, {"member": "cell 1, site 154, O 161 (InZn)", "note": "Its form is shallow in r²SCAN, and may ionise in a larger cell. Its form leaves a lasting rearrangement of the film. Its form is of a sort that in HSE06 is almost never as stable as charge +1, except in Ga-rich films with no In.", "r²SCAN": 5.47, "LAK": 5.31, "HSE06": 5.59}, {"member": "cell 1, site 99, O 92 (In2Zn)", "note": "Its form is shallow in r²SCAN, and may ionise in a larger cell. Its form is of a sort that in HSE06 is almost never as stable as charge +1, except in Ga-rich films with no In.", "r²SCAN": 5.37, "LAK": 5.66, "HSE06": 5.34}, {"member": "cell 2, site 140, O 154 (InGa)", "note": "Its form leaves a lasting rearrangement of the film. Its form is of a sort that in HSE06 is almost never as stable as charge +1, except in Ga-rich films with no In.", "LAK": 6.84, "HSE06": 6.48}, {"member": "cell 2, site 143, O 94 (In2Zn)", "note": "Its form is shallow in r²SCAN, and may ionise in a larger cell. Its form is of a sort that in HSE06 is almost never as stable as charge +1, except in Ga-rich films with no In.", "r²SCAN": 4.96, "LAK": 5.29, "HSE06": 4.93}, {"member": "cell 2, site 145, O 159 (InGa)", "note": "Its form is shallow in r²SCAN, and may ionise in a larger cell. Its form is of a sort that in HSE06 is almost never as stable as charge +1, except in Ga-rich films with no In.", "r²SCAN": 7.74, "LAK": 7.52, "HSE06": 7.88}, {"member": "cell 2, site 148, O 162 (GaZn)", "note": "Its form is shallow in r²SCAN, and may ionise in a larger cell. Its form leaves a lasting rearrangement of the film. Its form is of a sort that in HSE06 is almost never as stable as charge +1, except in Ga-rich films with no In.", "r²SCAN": 4.91, "LAK": 5.21, "HSE06": 4.95}, {"member": "cell 3, site 132, O 160 (InZn2)", "note": "Its form is of a sort that in HSE06 is almost never as stable as charge +1, except in Ga-rich films with no In.", "r²SCAN": 4.24, "LAK": 4.59, "HSE06": 4.28}, {"member": "cell 3, site 135, O 102 (InGaZn)", "note": "Its form is shallow in r²SCAN, and may ionise in a larger cell. Its form is of a sort that in HSE06 is almost never as stable as charge +1, except in Ga-rich films with no In.", "r²SCAN": 6.05, "LAK": 6.29, "HSE06": 6.07}, {"member": "cell 3, site 78, O 91 (In2Zn)", "note": "Its form is shallow in r²SCAN, and may ionise in a larger cell. Its form is of a sort that in HSE06 is almost never as stable as charge +1, except in Ga-rich films with no In.", "r²SCAN": 5.57, "LAK": 5.99, "HSE06": 5.62}, {"member": "cell 3, site 82, O 86 (In2Zn)", "note": "Its form leaves a lasting rearrangement of the film. Its form is of a sort that in HSE06 is almost never as stable as charge +1, except in Ga-rich films with no In.", "LAK": 6.21, "HSE06": 5.89}, {"member": "cell 4, site 103, O 130 (In3)", "note": "Its form is shallow in r²SCAN, and may ionise in a larger cell. Its form is of a sort that in HSE06 is almost never as stable as charge +1, except in Ga-rich films with no In.", "r²SCAN": 5.85, "HSE06": 5.76}, {"member": "cell 4, site 139, O 105 (In2)", "note": "Its form is of a sort that in HSE06 is almost never as stable as charge +1, except in Ga-rich films with no In.", "r²SCAN": 5.76, "LAK": 5.97, "HSE06": 5.68}, {"member": "cell 4, site 155, O 145 (In2)", "note": "Its form is shallow in r²SCAN, and may ionise in a larger cell. Its form leaves a lasting rearrangement of the film. Its form is of a sort that in HSE06 is almost never as stable as charge +1, except in Ga-rich films with no In. Its form relaxes to another structure in HSE06.", "r²SCAN": 5.7, "LAK": 5.95, "HSE06": 5.68}, {"member": "cell 4, site 73, O 88 (In2Zn)", "note": "Its form is shallow in r²SCAN, and may ionise in a larger cell. Its form leaves a lasting rearrangement of the film. Its form is of a sort that in HSE06 is almost never as stable as charge +1, except in Ga-rich films with no In. Its form relaxes to another structure in HSE06."}, {"member": "cell 5, site 165, O 102 (InZn2)", "note": "Its form is of a sort that in HSE06 is almost never as stable as charge +1, except in Ga-rich films with no In.", "r²SCAN": 5.22, "HSE06": 5.28}, {"member": "cell 5, site 79, O 149 (InGaZn)", "note": "Its form is shallow in r²SCAN, and may ionise in a larger cell. Its form is of a sort that in HSE06 is almost never as stable as charge +1, except in Ga-rich films with no In.", "r²SCAN": 5.39, "LAK": 5.59, "HSE06": 5.44}, {"note": "Its form leaves a lasting rearrangement of the film. Its form is of a sort that in HSE06 is almost never as stable as charge +1, except in Ga-rich films with no In.", "r²SCAN": 6.65, "LAK": 6.48, "HSE06": 6.83}, {"member": "cell 5, site 86, O 111 (In2Zn)", "note": "Its form is shallow in r²SCAN, and may ionise in a larger cell. Its form leaves a lasting rearrangement of the film. Its form is of a sort that in HSE06 is almost never as stable as charge +1, except in Ga-rich films with no In. Its form relaxes to another structure in HSE06.", "r²SCAN": 6.17, "LAK": 6.6, "HSE06": 6.15}, {"note": "Its form is shallow in r²SCAN, and may ionise in a larger cell. Its form lies over another that a wider search found at its site. Its form is of a sort that in HSE06 is almost never as stable as charge +1, except in Ga-rich films with no In.", "r²SCAN": 6.95, "LAK": 6.77, "HSE06": 7.13}, {"member": "cell 6, site 90, O 162 (InZn2)", "note": "Its form leaves a lasting rearrangement of the film. Its form is of a sort that in HSE06 is almost never as stable as charge +1, except in Ga-rich films with no In.", "r²SCAN": 6.39, "LAK": 6.62, "HSE06": 6.43}, {"member": "cell 6, site 94, O 80 (In2Zn)", "note": "Its form is shallow in r²SCAN, and may ionise in a larger cell. Its form is of a sort that in HSE06 is almost never as stable as charge +1, except in Ga-rich films with no In.", "r²SCAN": 6.83, "LAK": 7.12, "HSE06": 6.99}, {"member": "cell 6, site 99, O 129 (In2Zn)", "note": "Its form leaves a lasting rearrangement of the film. Its form is of a sort that in HSE06 is almost never as stable as charge +1, except in Ga-rich films with no In.", "LAK": 5.94, "HSE06": 5.53}, {"member": "cell 7, site 103, O 144 (InGa)", "note": "Its form is shallow in r²SCAN, and may ionise in a larger cell. Its form lies over another that a wider search found at its site. Its form is of a sort that in HSE06 is almost never as stable as charge +1, except in Ga-rich films with no In.", "r²SCAN": 5.9, "LAK": 6.24, "HSE06": 5.88}, {"member": "cell 7, site 112, O 138 (InGaZn)", "note": "Its form is shallow in r²SCAN, and may ionise in a larger cell. Its form lies over another that a wider search found at its site. Its form is of a sort that in HSE06 is almost never as stable as charge +1, except in Ga-rich films with no In.", "r²SCAN": 3.81, "LAK": 4.08, "HSE06": 3.89}, {"member": "cell 7, site 147, O 147 (In2Ga)", "note": "Its form is shallow in r²SCAN, and may ionise in a larger cell. Its form is of a sort that in HSE06 is almost never as stable as charge +1, except in Ga-rich films with no In.", "r²SCAN": 3.0, "LAK": 3.32, "HSE06": 2.92}, {"member": "cell 7, site 76, O 139 (Zn2)", "note": "Its form is shallow in r²SCAN, and may ionise in a larger cell. Its form leaves a lasting rearrangement of the film. Its form is of a sort that in HSE06 is almost never as stable as charge +1, except in Ga-rich films with no In.", "r²SCAN": 6.83, "LAK": 6.87, "HSE06": 6.98}]}, {"quantity": "the size of ¹⁷O's C_Q at the most changed O within 4 Å at charge −1, in MHz", "methods_and_checks": ["Plane-wave PAW DFT in VASP 6.6.1, with the potentials In_d, Ga_d_GW, Zn, O and H, at 450 eV, in a periodic amorphous cell of about 72 metal atoms, made self-consistent at the one k-point (¼, ¼, ¼). Each run begins with a rough one in PBEsol, which in a charged cell gives a BRMIX warning, as it starts from neutral atoms. Every run is a single point at a structure that r²SCAN relaxed in our DFT code, in a cell that a learned potential had quenched. A defect's structure is a minimum from a search about one site. It needn't be the lowest there, nor its charge the stable one. The cell has one defect for about 100 O, and a uniform background cancels any charge. Its O are matched to the perfect film's by the least movement, which also names any vacant site, and a distance from the defect is from the nearest of that site and its H. r²SCAN and LAK are meta-GGAs, and HSE06 is a screened hybrid. A quadrupole coupling, as NMR sees it, is C_Q = eQV_zz/h, where V_zz is the largest principal value in size of the electric field gradient at the nucleus, with the atoms at rest and no spin. η is that tensor's asymmetry, from 0 to 1, and near 1 the sign of C_Q means little. Q is 2.85783 for ²H, −25.58 for ¹⁷O, 772 for ¹¹⁵In, 107 for ⁷¹Ga and 122 for ⁶⁷Zn, in mb (Pyykkö, Mol. Phys. 116, 1328, 2018), the last good to 8%. The cores are frozen, so their polarisation is left out. The atoms described are any H, any hydroxyl's O, the nearest metal to any H on metal and, where electrons are trapped, the nearby metal or pair of metals whose spheres gain most s electrons in r²SCAN. Beside an H, those must also match the metals that hold the electrons in our DFT code. If that leaves no O or no metal, the most changed one is added, which is that within 4 Å whose 1s level the defect moves most, up or down. In, Ga and Zn count as bonded to O within 2.65, 2.35 and 2.5 Å, and to H within 2.45, 2.2 and 2.25, and H to O within 1.3. Against PySCF's r²SCAN with all electrons in 11 small molecules, the gradients at In, Ga and Zn were on average 10 to 12% too small with the usual potentials, and 2 to 4% with semicore ones, which free the next s and p shells. With either they were about 4% too small at O, and 3% too large at H. In four cells of amorphous InGaZnO₄, semicore potentials raised In's by 10%, Ga's by 9% and Zn's by 4%. No value here is corrected for that. In five defects' cells with the usual potentials, a cutoff of 600 eV or four k-points moved an element's in r²SCAN by under 1% on average. No larger cell was tried, and no second code has repeated a film. Against seven measured couplings of Zn, Ga and O in crystalline oxides and hydroxides, r²SCAN's median miss was 20%, which misses our bar of 15%, LAK's 20% and HSE06's 18%. r²SCAN's were 20 to 26% too small at three Ga, 43% at the one Zn, and up to 17% too large at three O. With semicore potentials, which we tried afterwards, its median miss was 18%. We found none at In or H, or in a film."], "members": [{"note": "Its form is of a sort that usually isn't the lowest at this charge.", "r²SCAN": 3.21, "LAK": 3.04, "HSE06": 3.32}, {"member": "cell 1, site 120, O 139 (In2Zn2)", "note": "Its form is of a sort that usually isn't the lowest at this charge.", "r²SCAN": 2.52, "LAK": 2.39, "HSE06": 2.7}, {"member": "cell 1, site 154, O 89 (Ga3)", "note": "Its form is of a sort that usually isn't the lowest at this charge.", "r²SCAN": 6.13, "LAK": 5.9, "HSE06": 6.32}, {"member": "cell 1, site 99, O 88 (In2Ga)", "note": "Its form leaves a lasting rearrangement of the film. Its form is of a sort that usually isn't the lowest at this charge.", "r²SCAN": 4.85, "LAK": 4.49, "HSE06": 5.11}, {"member": "cell 2, site 140, O 153 (In2Ga)", "note": "Its form leaves a lasting rearrangement of the film. Its form is of a sort that usually isn't the lowest at this charge.", "r²SCAN": 4.4, "LAK": 4.17, "HSE06": 4.55}, {"member": "cell 2, site 143, O 166 (In2Ga)", "note": "Its form leaves a lasting rearrangement of the film. Its form is of a sort that usually isn't the lowest at this charge.", "r²SCAN": 5.0, "LAK": 4.67, "HSE06": 5.23}, {"member": "cell 2, site 145, O 91 (InGaZn2)", "note": "Its form leaves a lasting rearrangement of the film. Its form is of a sort that usually isn't the lowest at this charge. Its form relaxes to another structure in HSE06.", "r²SCAN": 2.98, "LAK": 2.93, "HSE06": 3.09}, {"member": "cell 2, site 148, O 82 (In3)", "note": "Its form leaves a lasting rearrangement of the film. Its form is of a sort that usually isn't the lowest at this charge.", "r²SCAN": 3.11, "LAK": 2.8, "HSE06": 3.35}, {"member": "cell 3, site 132, O 160 (InZn3)", "note": "Its form leaves a lasting rearrangement of the film. Its form is of a sort that usually isn't the lowest at this charge.", "r²SCAN": 2.75, "LAK": 2.62, "HSE06": 2.82}, {"member": "cell 3, site 135, O 165 (In2Ga)", "note": "Its form is of a sort that usually isn't the lowest at this charge.", "r²SCAN": 3.47, "LAK": 3.21, "HSE06": 3.69}, {"member": "cell 3, site 78, O 110 (InGaZn)", "note": "Its form is of a sort that usually isn't the lowest at this charge.", "r²SCAN": 3.9, "LAK": 3.61, "HSE06": 4.06}, {"member": "cell 3, site 82, O 159 (In2Ga)", "note": "Its form is of a sort that usually isn't the lowest at this charge. Its form relaxes to another structure in HSE06.", "r²SCAN": 4.2, "LAK": 3.92, "HSE06": 4.43}, {"member": "cell 4, site 103, O 127 (In2Zn)", "note": "Its form is of a sort that usually isn't the lowest at this charge.", "r²SCAN": 4.76, "LAK": 4.33, "HSE06": 5.0}, {"member": "cell 4, site 139, O 99 (InZn3)", "note": "Its form is of a sort that usually isn't the lowest at this charge.", "r²SCAN": 1.5, "LAK": 1.43, "HSE06": 1.5}, {"member": "cell 4, site 155, O 124 (In3Zn)", "note": "Its form is of a sort that usually isn't the lowest at this charge.", "r²SCAN": 3.03, "LAK": 2.8, "HSE06": 3.29}, {"member": "cell 4, site 73, O 104 (In3Ga)", "note": "Its form is of a sort that usually isn't the lowest at this charge.", "r²SCAN": 2.63, "LAK": 2.53, "HSE06": 2.72}, {"member": "cell 5, site 165, O 118 (In2Zn)", "note": "Its form is of a sort that usually isn't the lowest at this charge.", "r²SCAN": 6.33, "LAK": 5.98, "HSE06": 6.56}, {"member": "cell 5, site 79, O 112 (GaZn2)", "note": "Its form is of a sort that usually isn't the lowest at this charge.", "r²SCAN": 4.0, "LAK": 3.69, "HSE06": 4.19}, {"member": "cell 5, site 82, O 119 (In2Zn)", "note": "Its form is of a sort that usually isn't the lowest at this charge.", "r²SCAN": 4.76, "LAK": 4.37, "HSE06": 5.03}, {"member": "cell 5, site 86, O 164 (In2Ga)", "note": "Its form is of a sort that usually isn't the lowest at this charge.", "r²SCAN": 4.19, "LAK": 3.88, "HSE06": 4.38}, {"member": "cell 6, site 148, O 141 (InGa2)", "note": "Its form is of a sort that usually isn't the lowest at this charge.", "r²SCAN": 4.58, "LAK": 4.28, "HSE06": 4.78}, {"member": "cell 6, site 90, O 131 (In3Zn)", "note": "Its form leaves a lasting rearrangement of the film. Its form is of a sort that usually isn't the lowest at this charge.", "r²SCAN": 2.64, "LAK": 2.5, "HSE06": 2.76}, {"member": "cell 6, site 94, O 147 (In2GaZn)", "note": "Its form is of a sort that usually isn't the lowest at this charge.", "r²SCAN": 3.28, "LAK": 3.18, "HSE06": 3.34}, {"member": "cell 6, site 99, O 115 (In2Zn)", "note": "Its form is of a sort that usually isn't the lowest at this charge.", "r²SCAN": 3.96, "LAK": 3.64, "HSE06": 4.22}, {"member": "cell 7, site 103, O 102 (In2Ga)", "note": "Its form is of a sort that usually isn't the lowest at this charge.", "r²SCAN": 5.06, "LAK": 4.7, "HSE06": 5.31}, {"member": "cell 7, site 112, O 161 (In3)", "note": "Its form is of a sort that usually isn't the lowest at this charge.", "r²SCAN": 2.91, "LAK": 2.67, "HSE06": 3.11}, {"member": "cell 7, site 147, O 147 (In3Ga)", "note": "Its form is of a sort that usually isn't the lowest at this charge.", "r²SCAN": 2.78, "LAK": 2.56, "HSE06": 2.93}, {"member": "cell 7, site 76, O 83 (InGaZn)", "note": "Its form leaves a lasting rearrangement of the film. Its form is of a sort that usually isn't the lowest at this charge.", "r²SCAN": 5.28, "LAK": 4.95, "HSE06": 5.46}], "agreement": {"margin": 0.02, "all methods": {"on_each_member's_sign": {"agree": 28, "disagree": 0}, "on_each_pair's_order": {"agree": 365, "disagree": 6, "too_close_to_tell": 7}}, "LAK against r²SCAN": {"on_each_member's_sign": {"agree": 28, "disagree": 0}, "on_each_pair's_order": {"agree": 371, "disagree": 3, "too_close_to_tell": 4}, "mean_difference": -0.249, "mean_absolute_difference_as_percent_of_the_mean_size": 6.4, "mean_absolute_difference_in_changes_between_members_as_percent_of_their_mean_size": 8.9}, "HSE06 against r²SCAN": {"on_each_member's_sign": {"agree": 28, "disagree": 0}, "on_each_pair's_order": {"agree": 369, "disagree": 2, "too_close_to_tell": 7}, "mean_difference": 0.18, "mean_absolute_difference_as_percent_of_the_mean_size": 4.7, "mean_absolute_difference_in_changes_between_members_as_percent_of_their_mean_size": 5.9}}}, {"quantity": "the size of ⁶⁷Zn's C_Q at the nearest metal to an H on metal at charge −1, in MHz", "methods_and_checks": ["Plane-wave PAW DFT in VASP 6.6.1, with the potentials In_d, Ga_d_GW, Zn, O and H, at 450 eV, in a periodic amorphous cell of about 72 metal atoms, made self-consistent at the one k-point (¼, ¼, ¼). Each run begins with a rough one in PBEsol, which in a charged cell gives a BRMIX warning, as it starts from neutral atoms. Every run is a single point at a structure that r²SCAN relaxed in our DFT code, in a cell that a learned potential had quenched. A defect's structure is a minimum from a search about one site. It needn't be the lowest there, nor its charge the stable one. The cell has one defect for about 100 O, and a uniform background cancels any charge. Its O are matched to the perfect film's by the least movement, which also names any vacant site, and a distance from the defect is from the nearest of that site and its H. r²SCAN and LAK are meta-GGAs, and HSE06 is a screened hybrid. A quadrupole coupling, as NMR sees it, is C_Q = eQV_zz/h, where V_zz is the largest principal value in size of the electric field gradient at the nucleus, with the atoms at rest and no spin. η is that tensor's asymmetry, from 0 to 1, and near 1 the sign of C_Q means little. Q is 2.85783 for ²H, −25.58 for ¹⁷O, 772 for ¹¹⁵In, 107 for ⁷¹Ga and 122 for ⁶⁷Zn, in mb (Pyykkö, Mol. Phys. 116, 1328, 2018), the last good to 8%. The cores are frozen, so their polarisation is left out. The atoms described are any H, any hydroxyl's O, the nearest metal to any H on metal and, where electrons are trapped, the nearby metal or pair of metals whose spheres gain most s electrons in r²SCAN. Beside an H, those must also match the metals that hold the electrons in our DFT code. If that leaves no O or no metal, the most changed one is added, which is that within 4 Å whose 1s level the defect moves most, up or down. In, Ga and Zn count as bonded to O within 2.65, 2.35 and 2.5 Å, and to H within 2.45, 2.2 and 2.25, and H to O within 1.3. Against PySCF's r²SCAN with all electrons in 11 small molecules, the gradients at In, Ga and Zn were on average 10 to 12% too small with the usual potentials, and 2 to 4% with semicore ones, which free the next s and p shells. With either they were about 4% too small at O, and 3% too large at H. In four cells of amorphous InGaZnO₄, semicore potentials raised In's by 10%, Ga's by 9% and Zn's by 4%. No value here is corrected for that. In five defects' cells with the usual potentials, a cutoff of 600 eV or four k-points moved an element's in r²SCAN by under 1% on average. No larger cell was tried, and no second code has repeated a film. Against seven measured couplings of Zn, Ga and O in crystalline oxides and hydroxides, r²SCAN's median miss was 20%, which misses our bar of 15%, LAK's 20% and HSE06's 18%. r²SCAN's were 20 to 26% too small at three Ga, 43% at the one Zn, and up to 17% too large at three O. With semicore potentials, which we tried afterwards, its median miss was 18%. We found none at In or H, or in a film."], "members": [{"member": "cell 1, site 120, Zn 51 (4 O and 1 H)", "note": "Its form is of a sort that usually isn't the lowest at this charge.", "r²SCAN": 9.7, "LAK": 10.3, "HSE06": 10.6}, {"member": "cell 1, site 99, Zn 69 (4 O and 1 H)", "note": "Its form leaves a lasting rearrangement of the film. Its form is of a sort that usually isn't the lowest at this charge.", "r²SCAN": 13.3, "LAK": 13.5, "HSE06": 13.6}, {"member": "cell 2, site 140, Zn 64 (4 O and 1 H)", "note": "Its form leaves a lasting rearrangement of the film. Its form is of a sort that usually isn't the lowest at this charge.", "r²SCAN": 17.2, "LAK": 17.1, "HSE06": 17.4}, {"member": "cell 2, site 145, Zn 60 (3 O and 1 H)", "note": "Its form leaves a lasting rearrangement of the film. Its form is of a sort that usually isn't the lowest at this charge. Its form relaxes to another structure in HSE06.", "r²SCAN": 10.7, "LAK": 11.1, "HSE06": 11.1}, {"member": "cell 3, site 78, Zn 53 (4 O and 1 H)", "note": "Its form is of a sort that usually isn't the lowest at this charge.", "r²SCAN": 11.0, "LAK": 11.0, "HSE06": 11.1}, {"member": "cell 4, site 103, Zn 68 (3 O and 1 H)", "note": "Its form is of a sort that usually isn't the lowest at this charge.", "r²SCAN": 13.0, "LAK": 13.2, "HSE06": 13.7}, {"member": "cell 4, site 155, Zn 51 (4 O and 1 H)", "note": "Its form is of a sort that usually isn't the lowest at this charge.", "r²SCAN": 12.0, "LAK": 12.4, "HSE06": 12.4}, {"member": "cell 5, site 165, Zn 48 (4 O and 1 H)", "note": "Its form is of a sort that usually isn't the lowest at this charge.", "LAK": 24.6}, {"member": "cell 5, site 79, Zn 62 (3 O and 1 H)", "note": "Its form is of a sort that usually isn't the lowest at this charge.", "r²SCAN": 12.8, "LAK": 13.1, "HSE06": 13.4}, {"member": "cell 5, site 86, Zn 53 (3 O and 1 H)", "note": "Its form is of a sort that usually isn't the lowest at this charge.", "r²SCAN": 14.9, "LAK": 15.1, "HSE06": 15.4}, {"member": "cell 6, site 94, Zn 69 (4 O and 1 H)", "note": "Its form is of a sort that usually isn't the lowest at this charge.", "r²SCAN": 12.9, "LAK": 13.6, "HSE06": 13.5}, {"member": "cell 7, site 112, Zn 49 (3 O and 1 H)", "note": "Its form is of a sort that usually isn't the lowest at this charge.", "HSE06": 24.6}, {"member": "cell 7, site 76, Zn 64 (3 O and 1 H)", "note": "Its form leaves a lasting rearrangement of the film. Its form is of a sort that usually isn't the lowest at this charge.", "r²SCAN": 18.5, "LAK": 18.8, "HSE06": 19.8}]}, {"quantity": "the size of ⁶⁷Zn's C_Q at the most changed metal within 4 Å at charge +1, in MHz", "methods_and_checks": ["Plane-wave PAW DFT in VASP 6.6.1, with the potentials In_d, Ga_d_GW, Zn, O and H, at 450 eV, in a periodic amorphous cell of about 72 metal atoms, made self-consistent at the one k-point (¼, ¼, ¼). Each run begins with a rough one in PBEsol, which in a charged cell gives a BRMIX warning, as it starts from neutral atoms. Every run is a single point at a structure that r²SCAN relaxed in our DFT code, in a cell that a learned potential had quenched. A defect's structure is a minimum from a search about one site. It needn't be the lowest there, nor its charge the stable one. The cell has one defect for about 100 O, and a uniform background cancels any charge. Its O are matched to the perfect film's by the least movement, which also names any vacant site, and a distance from the defect is from the nearest of that site and its H. r²SCAN and LAK are meta-GGAs, and HSE06 is a screened hybrid. A quadrupole coupling, as NMR sees it, is C_Q = eQV_zz/h, where V_zz is the largest principal value in size of the electric field gradient at the nucleus, with the atoms at rest and no spin. η is that tensor's asymmetry, from 0 to 1, and near 1 the sign of C_Q means little. Q is 2.85783 for ²H, −25.58 for ¹⁷O, 772 for ¹¹⁵In, 107 for ⁷¹Ga and 122 for ⁶⁷Zn, in mb (Pyykkö, Mol. Phys. 116, 1328, 2018), the last good to 8%. The cores are frozen, so their polarisation is left out. The atoms described are any H, any hydroxyl's O, the nearest metal to any H on metal and, where electrons are trapped, the nearby metal or pair of metals whose spheres gain most s electrons in r²SCAN. Beside an H, those must also match the metals that hold the electrons in our DFT code. If that leaves no O or no metal, the most changed one is added, which is that within 4 Å whose 1s level the defect moves most, up or down. In, Ga and Zn count as bonded to O within 2.65, 2.35 and 2.5 Å, and to H within 2.45, 2.2 and 2.25, and H to O within 1.3. Against PySCF's r²SCAN with all electrons in 11 small molecules, the gradients at In, Ga and Zn were on average 10 to 12% too small with the usual potentials, and 2 to 4% with semicore ones, which free the next s and p shells. With either they were about 4% too small at O, and 3% too large at H. In four cells of amorphous InGaZnO₄, semicore potentials raised In's by 10%, Ga's by 9% and Zn's by 4%. No value here is corrected for that. In five defects' cells with the usual potentials, a cutoff of 600 eV or four k-points moved an element's in r²SCAN by under 1% on average. No larger cell was tried, and no second code has repeated a film. Against seven measured couplings of Zn, Ga and O in crystalline oxides and hydroxides, r²SCAN's median miss was 20%, which misses our bar of 15%, LAK's 20% and HSE06's 18%. r²SCAN's were 20 to 26% too small at three Ga, 43% at the one Zn, and up to 17% too large at three O. With semicore potentials, which we tried afterwards, its median miss was 18%. We found none at In or H, or in a film."], "members": [{"member": "cell 1, site 154, Zn 50 (4 O)", "r²SCAN": 19.9, "LAK": 20.3, "HSE06": 21.0}, {"member": "cell 1, site 99, Zn 55 (5 O)", "r²SCAN": 27.4, "LAK": 28.0, "HSE06": 27.8}, {"member": "cell 2, site 148, Zn 61 (4 O)", "r²SCAN": 26.0, "LAK": 26.5, "HSE06": 27.3}, {"member": "cell 3, site 132, Zn 52 (4 O)", "r²SCAN": 27.6, "LAK": 28.1, "HSE06": 27.8}, {"member": "cell 4, site 103, Zn 60 (4 O)", "note": "Its form leaves a lasting rearrangement of the film.", "r²SCAN": 25.2, "LAK": 25.4, "HSE06": 26.2}, {"member": "cell 4, site 155, Zn 63 (4 O)", "r²SCAN": 19.9, "LAK": 20.1, "HSE06": 20.7}, {"member": "cell 6, site 148, Zn 58 (4 O)", "note": "Its form leaves a lasting rearrangement of the film.", "r²SCAN": 22.5, "LAK": 22.7, "HSE06": 23.7}, {"member": "cell 6, site 94, Zn 52 (4 O)"}, {"member": "cell 6, site 99, Zn 49 (5 O)", "r²SCAN": 8.0, "LAK": 8.2, "HSE06": 8.0}, {"member": "cell 7, site 76, Zn 68 (5 O)", "note": "Its form lies over another that a wider search found at its site.", "r²SCAN": 22.7, "LAK": 23.2, "HSE06": 22.9}, {"member": "cell 7, site 76, from a later search, Zn 68 (5 O)", "r²SCAN": 16.8, "LAK": 17.3, "HSE06": 17.1}]}, {"quantity": "the size of ¹¹⁵In's C_Q at the most changed metal within 4 Å at charge +1, in MHz", "methods_and_checks": ["Plane-wave PAW DFT in VASP 6.6.1, with the potentials In_d, Ga_d_GW, Zn, O and H, at 450 eV, in a periodic amorphous cell of about 72 metal atoms, made self-consistent at the one k-point (¼, ¼, ¼). Each run begins with a rough one in PBEsol, which in a charged cell gives a BRMIX warning, as it starts from neutral atoms. Every run is a single point at a structure that r²SCAN relaxed in our DFT code, in a cell that a learned potential had quenched. A defect's structure is a minimum from a search about one site. It needn't be the lowest there, nor its charge the stable one. The cell has one defect for about 100 O, and a uniform background cancels any charge. Its O are matched to the perfect film's by the least movement, which also names any vacant site, and a distance from the defect is from the nearest of that site and its H. r²SCAN and LAK are meta-GGAs, and HSE06 is a screened hybrid. A quadrupole coupling, as NMR sees it, is C_Q = eQV_zz/h, where V_zz is the largest principal value in size of the electric field gradient at the nucleus, with the atoms at rest and no spin. η is that tensor's asymmetry, from 0 to 1, and near 1 the sign of C_Q means little. Q is 2.85783 for ²H, −25.58 for ¹⁷O, 772 for ¹¹⁵In, 107 for ⁷¹Ga and 122 for ⁶⁷Zn, in mb (Pyykkö, Mol. Phys. 116, 1328, 2018), the last good to 8%. The cores are frozen, so their polarisation is left out. The atoms described are any H, any hydroxyl's O, the nearest metal to any H on metal and, where electrons are trapped, the nearby metal or pair of metals whose spheres gain most s electrons in r²SCAN. Beside an H, those must also match the metals that hold the electrons in our DFT code. If that leaves no O or no metal, the most changed one is added, which is that within 4 Å whose 1s level the defect moves most, up or down. In, Ga and Zn count as bonded to O within 2.65, 2.35 and 2.5 Å, and to H within 2.45, 2.2 and 2.25, and H to O within 1.3. Against PySCF's r²SCAN with all electrons in 11 small molecules, the gradients at In, Ga and Zn were on average 10 to 12% too small with the usual potentials, and 2 to 4% with semicore ones, which free the next s and p shells. With either they were about 4% too small at O, and 3% too large at H. In four cells of amorphous InGaZnO₄, semicore potentials raised In's by 10%, Ga's by 9% and Zn's by 4%. No value here is corrected for that. In five defects' cells with the usual potentials, a cutoff of 600 eV or four k-points moved an element's in r²SCAN by under 1% on average. No larger cell was tried, and no second code has repeated a film. Against seven measured couplings of Zn, Ga and O in crystalline oxides and hydroxides, r²SCAN's median miss was 20%, which misses our bar of 15%, LAK's 20% and HSE06's 18%. r²SCAN's were 20 to 26% too small at three Ga, 43% at the one Zn, and up to 17% too large at three O. With semicore potentials, which we tried afterwards, its median miss was 18%. We found none at In or H, or in a film."], "members": [{"member": "cell 2, site 143, In 29 (5 O)", "LAK": 167.0, "HSE06": 179.0}, {"member": "cell 2, site 145, In 2 (6 O)", "r²SCAN": 120.0, "LAK": 118.0, "HSE06": 127.0}, {"member": "cell 3, site 135, In 12 (6 O)", "r²SCAN": 282.0, "LAK": 282.0, "HSE06": 298.0}, {"member": "cell 3, site 78, In 10 (5 O)", "r²SCAN": 299.0, "LAK": 297.0, "HSE06": 318.0}, {"member": "cell 3, site 82, In 11 (6 O)", "r²SCAN": 141.0, "LAK": 139.0, "HSE06": 148.0}, {"member": "cell 4, site 73, In 18 (6 O)", "r²SCAN": 213.0, "LAK": 211.0, "HSE06": 222.0}, {"member": "cell 5, site 82, In 1 (6 O)", "r²SCAN": 237.0, "LAK": 236.0, "HSE06": 251.0}, {"member": "cell 5, site 86, In 32 (6 O)", "note": "Its form leaves a lasting rearrangement of the film.", "r²SCAN": 326.0, "LAK": 325.0}, {"member": "cell 6, site 90, In 2 (5 O)", "note": "Its form relaxes to another structure in HSE06."}, {"member": "cell 7, site 103, In 14 (5 O)", "r²SCAN": 269.0, "LAK": 268.0, "HSE06": 282.0}, {"member": "cell 7, site 147, In 23 (5 O)", "r²SCAN": 325.0, "LAK": 324.0, "HSE06": 342.0}]}, {"quantity": "the size of ⁷¹Ga's C_Q at the nearest metal to an H on metal at charge −1, in MHz", "methods_and_checks": ["Plane-wave PAW DFT in VASP 6.6.1, with the potentials In_d, Ga_d_GW, Zn, O and H, at 450 eV, in a periodic amorphous cell of about 72 metal atoms, made self-consistent at the one k-point (¼, ¼, ¼). Each run begins with a rough one in PBEsol, which in a charged cell gives a BRMIX warning, as it starts from neutral atoms. Every run is a single point at a structure that r²SCAN relaxed in our DFT code, in a cell that a learned potential had quenched. A defect's structure is a minimum from a search about one site. It needn't be the lowest there, nor its charge the stable one. The cell has one defect for about 100 O, and a uniform background cancels any charge. Its O are matched to the perfect film's by the least movement, which also names any vacant site, and a distance from the defect is from the nearest of that site and its H. r²SCAN and LAK are meta-GGAs, and HSE06 is a screened hybrid. A quadrupole coupling, as NMR sees it, is C_Q = eQV_zz/h, where V_zz is the largest principal value in size of the electric field gradient at the nucleus, with the atoms at rest and no spin. η is that tensor's asymmetry, from 0 to 1, and near 1 the sign of C_Q means little. Q is 2.85783 for ²H, −25.58 for ¹⁷O, 772 for ¹¹⁵In, 107 for ⁷¹Ga and 122 for ⁶⁷Zn, in mb (Pyykkö, Mol. Phys. 116, 1328, 2018), the last good to 8%. The cores are frozen, so their polarisation is left out. The atoms described are any H, any hydroxyl's O, the nearest metal to any H on metal and, where electrons are trapped, the nearby metal or pair of metals whose spheres gain most s electrons in r²SCAN. Beside an H, those must also match the metals that hold the electrons in our DFT code. If that leaves no O or no metal, the most changed one is added, which is that within 4 Å whose 1s level the defect moves most, up or down. In, Ga and Zn count as bonded to O within 2.65, 2.35 and 2.5 Å, and to H within 2.45, 2.2 and 2.25, and H to O within 1.3. Against PySCF's r²SCAN with all electrons in 11 small molecules, the gradients at In, Ga and Zn were on average 10 to 12% too small with the usual potentials, and 2 to 4% with semicore ones, which free the next s and p shells. With either they were about 4% too small at O, and 3% too large at H. In four cells of amorphous InGaZnO₄, semicore potentials raised In's by 10%, Ga's by 9% and Zn's by 4%. No value here is corrected for that. In five defects' cells with the usual potentials, a cutoff of 600 eV or four k-points moved an element's in r²SCAN by under 1% on average. No larger cell was tried, and no second code has repeated a film. Against seven measured couplings of Zn, Ga and O in crystalline oxides and hydroxides, r²SCAN's median miss was 20%, which misses our bar of 15%, LAK's 20% and HSE06's 18%. r²SCAN's were 20 to 26% too small at three Ga, 43% at the one Zn, and up to 17% too large at three O. With semicore potentials, which we tried afterwards, its median miss was 18%. We found none at In or H, or in a film."], "members": [{"member": "cell 3, site 132, Ga 37 (3 O and 1 H)", "note": "Its form leaves a lasting rearrangement of the film. Its form is of a sort that usually isn't the lowest at this charge.", "r²SCAN": 27.7, "LAK": 27.8, "HSE06": 28.7}, {"member": "cell 3, site 82, Ga 43 (4 O and 1 H)", "note": "Its form is of a sort that usually isn't the lowest at this charge. Its form relaxes to another structure in HSE06.", "r²SCAN": 7.9, "LAK": 7.8, "HSE06": 8.0}, {"member": "cell 4, site 73, Ga 47 (4 O and 1 H)", "note": "Its form is of a sort that usually isn't the lowest at this charge.", "r²SCAN": 18.8, "LAK": 18.9, "HSE06": 19.8}, {"member": "cell 5, site 82, Ga 42 (3 O and 1 H)", "note": "Its form is of a sort that usually isn't the lowest at this charge.", "r²SCAN": 21.1, "LAK": 21.0, "HSE06": 21.5}, {"member": "cell 6, site 148, Ga 37 (4 O and 1 H)", "note": "Its form is of a sort that usually isn't the lowest at this charge.", "r²SCAN": 12.3, "LAK": 12.2, "HSE06": 12.9}], "agreement": {"margin": 0.2, "all methods": {"on_each_member's_sign": {"agree": 5, "disagree": 0}, "on_each_pair's_order": {"agree": 10, "disagree": 0}}, "LAK against r²SCAN": {"on_each_member's_sign": {"agree": 5, "disagree": 0}, "on_each_pair's_order": {"agree": 10, "disagree": 0}, "mean_difference": -0.02, "mean_absolute_difference_as_percent_of_the_mean_size": 0.6, "mean_absolute_difference_in_changes_between_members_as_percent_of_their_mean_size": 1.2}, "HSE06 against r²SCAN": {"on_each_member's_sign": {"agree": 5, "disagree": 0}, "on_each_pair's_order": {"agree": 10, "disagree": 0}, "mean_difference": 0.62, "mean_absolute_difference_as_percent_of_the_mean_size": 3.5, "mean_absolute_difference_in_changes_between_members_as_percent_of_their_mean_size": 5.0}}}, {"quantity": "the size of ⁷¹Ga's C_Q at a metal with a share of the trapped electrons at charge −1 (with two electrons trapped on metals), in MHz", "methods_and_checks": ["Plane-wave PAW DFT in VASP 6.6.1, with the potentials In_d, Ga_d_GW, Zn, O and H, at 450 eV, in a periodic amorphous cell of about 72 metal atoms, made self-consistent at the one k-point (¼, ¼, ¼). Each run begins with a rough one in PBEsol, which in a charged cell gives a BRMIX warning, as it starts from neutral atoms. Every run is a single point at a structure that r²SCAN relaxed in our DFT code, in a cell that a learned potential had quenched. A defect's structure is a minimum from a search about one site. It needn't be the lowest there, nor its charge the stable one. The cell has one defect for about 100 O, and a uniform background cancels any charge. Its O are matched to the perfect film's by the least movement, which also names any vacant site, and a distance from the defect is from the nearest of that site and its H. r²SCAN and LAK are meta-GGAs, and HSE06 is a screened hybrid. A quadrupole coupling, as NMR sees it, is C_Q = eQV_zz/h, where V_zz is the largest principal value in size of the electric field gradient at the nucleus, with the atoms at rest and no spin. η is that tensor's asymmetry, from 0 to 1, and near 1 the sign of C_Q means little. Q is 2.85783 for ²H, −25.58 for ¹⁷O, 772 for ¹¹⁵In, 107 for ⁷¹Ga and 122 for ⁶⁷Zn, in mb (Pyykkö, Mol. Phys. 116, 1328, 2018), the last good to 8%. The cores are frozen, so their polarisation is left out. The atoms described are any H, any hydroxyl's O, the nearest metal to any H on metal and, where electrons are trapped, the nearby metal or pair of metals whose spheres gain most s electrons in r²SCAN. Beside an H, those must also match the metals that hold the electrons in our DFT code. If that leaves no O or no metal, the most changed one is added, which is that within 4 Å whose 1s level the defect moves most, up or down. In, Ga and Zn count as bonded to O within 2.65, 2.35 and 2.5 Å, and to H within 2.45, 2.2 and 2.25, and H to O within 1.3. Against PySCF's r²SCAN with all electrons in 11 small molecules, the gradients at In, Ga and Zn were on average 10 to 12% too small with the usual potentials, and 2 to 4% with semicore ones, which free the next s and p shells. With either they were about 4% too small at O, and 3% too large at H. In four cells of amorphous InGaZnO₄, semicore potentials raised In's by 10%, Ga's by 9% and Zn's by 4%. No value here is corrected for that. In five defects' cells with the usual potentials, a cutoff of 600 eV or four k-points moved an element's in r²SCAN by under 1% on average. No larger cell was tried, and no second code has repeated a film. Against seven measured couplings of Zn, Ga and O in crystalline oxides and hydroxides, r²SCAN's median miss was 20%, which misses our bar of 15%, LAK's 20% and HSE06's 18%. r²SCAN's were 20 to 26% too small at three Ga, 43% at the one Zn, and up to 17% too large at three O. With semicore potentials, which we tried afterwards, its median miss was 18%. We found none at In or H, or in a film."], "members": [{"member": "cell 3, site 132, Ga 37 (3 O)", "note": "Its form is of a sort that in HSE06 is almost never as stable as charge +1, except in Ga-rich films with no In.", "r²SCAN": 28.3, "LAK": 30.0, "HSE06": 30.0}, {"member": "cell 4, site 103, Ga 36 (3 O)", "note": "Its form is shallow in r²SCAN, and may ionise in a larger cell. Its form is of a sort that in HSE06 is almost never as stable as charge +1, except in Ga-rich films with no In.", "r²SCAN": 16.4, "HSE06": 17.2}, {"member": "cell 6, site 148, Ga 40 (3 O)", "note": "Its form is shallow in r²SCAN, and may ionise in a larger cell. Its form lies over another that a wider search found at its site. Its form is of a sort that in HSE06 is almost never as stable as charge +1, except in Ga-rich films with no In.", "r²SCAN": 14.2, "LAK": 14.9, "HSE06": 14.9}, {"member": "cell 6, site 90, Ga 37 (3 O)", "note": "Its form leaves a lasting rearrangement of the film. Its form is of a sort that in HSE06 is almost never as stable as charge +1, except in Ga-rich films with no In.", "r²SCAN": 16.8, "LAK": 17.6, "HSE06": 17.2}, {"member": "cell 6, site 94, Ga 41 (3 O)", "note": "Its form is shallow in r²SCAN, and may ionise in a larger cell. Its form is of a sort that in HSE06 is almost never as stable as charge +1, except in Ga-rich films with no In.", "r²SCAN": 20.2, "LAK": 21.9, "HSE06": 21.8}, {"member": "cell 7, site 103, Ga 45 (3 O)", "note": "Its form is shallow in r²SCAN, and may ionise in a larger cell. Its form lies over another that a wider search found at its site. Its form is of a sort that in HSE06 is almost never as stable as charge +1, except in Ga-rich films with no In.", "r²SCAN": 10.7, "LAK": 11.5, "HSE06": 11.9}, {"member": "cell 7, site 112, Ga 44 (3 O)", "note": "Its form is shallow in r²SCAN, and may ionise in a larger cell. Its form lies over another that a wider search found at its site. Its form is of a sort that in HSE06 is almost never as stable as charge +1, except in Ga-rich films with no In.", "r²SCAN": 26.9, "LAK": 28.6, "HSE06": 29.1}]}, {"quantity": "the size of ⁶⁷Zn's C_Q at a metal with a share of the trapped electrons at charge −1 (with two electrons trapped on metals), in MHz", "methods_and_checks": ["Plane-wave PAW DFT in VASP 6.6.1, with the potentials In_d, Ga_d_GW, Zn, O and H, at 450 eV, in a periodic amorphous cell of about 72 metal atoms, made self-consistent at the one k-point (¼, ¼, ¼). Each run begins with a rough one in PBEsol, which in a charged cell gives a BRMIX warning, as it starts from neutral atoms. Every run is a single point at a structure that r²SCAN relaxed in our DFT code, in a cell that a learned potential had quenched. A defect's structure is a minimum from a search about one site. It needn't be the lowest there, nor its charge the stable one. The cell has one defect for about 100 O, and a uniform background cancels any charge. Its O are matched to the perfect film's by the least movement, which also names any vacant site, and a distance from the defect is from the nearest of that site and its H. r²SCAN and LAK are meta-GGAs, and HSE06 is a screened hybrid. A quadrupole coupling, as NMR sees it, is C_Q = eQV_zz/h, where V_zz is the largest principal value in size of the electric field gradient at the nucleus, with the atoms at rest and no spin. η is that tensor's asymmetry, from 0 to 1, and near 1 the sign of C_Q means little. Q is 2.85783 for ²H, −25.58 for ¹⁷O, 772 for ¹¹⁵In, 107 for ⁷¹Ga and 122 for ⁶⁷Zn, in mb (Pyykkö, Mol. Phys. 116, 1328, 2018), the last good to 8%. The cores are frozen, so their polarisation is left out. The atoms described are any H, any hydroxyl's O, the nearest metal to any H on metal and, where electrons are trapped, the nearby metal or pair of metals whose spheres gain most s electrons in r²SCAN. Beside an H, those must also match the metals that hold the electrons in our DFT code. If that leaves no O or no metal, the most changed one is added, which is that within 4 Å whose 1s level the defect moves most, up or down. In, Ga and Zn count as bonded to O within 2.65, 2.35 and 2.5 Å, and to H within 2.45, 2.2 and 2.25, and H to O within 1.3. Against PySCF's r²SCAN with all electrons in 11 small molecules, the gradients at In, Ga and Zn were on average 10 to 12% too small with the usual potentials, and 2 to 4% with semicore ones, which free the next s and p shells. With either they were about 4% too small at O, and 3% too large at H. In four cells of amorphous InGaZnO₄, semicore potentials raised In's by 10%, Ga's by 9% and Zn's by 4%. No value here is corrected for that. In five defects' cells with the usual potentials, a cutoff of 600 eV or four k-points moved an element's in r²SCAN by under 1% on average. No larger cell was tried, and no second code has repeated a film. Against seven measured couplings of Zn, Ga and O in crystalline oxides and hydroxides, r²SCAN's median miss was 20%, which misses our bar of 15%, LAK's 20% and HSE06's 18%. r²SCAN's were 20 to 26% too small at three Ga, 43% at the one Zn, and up to 17% too large at three O. With semicore potentials, which we tried afterwards, its median miss was 18%. We found none at In or H, or in a film."], "members": [{"member": "cell 3, site 132, Zn 62 (3 O)", "note": "Its form is of a sort that in HSE06 is almost never as stable as charge +1, except in Ga-rich films with no In.", "r²SCAN": 11.4, "LAK": 12.3, "HSE06": 12.8}, {"member": "cell 7, site 103, Zn 62 (4 O)", "note": "Its form is shallow in r²SCAN, and may ionise in a larger cell. Its form lies over another that a wider search found at its site. Its form is of a sort that in HSE06 is almost never as stable as charge +1, except in Ga-rich films with no In.", "r²SCAN": 9.7, "LAK": 11.3, "HSE06": 12.3}, {"member": "cell 7, site 112, Zn 54 (3 O)", "note": "Its form is shallow in r²SCAN, and may ionise in a larger cell. Its form lies over another that a wider search found at its site. Its form is of a sort that in HSE06 is almost never as stable as charge +1, except in Ga-rich films with no In.", "r²SCAN": 27.9, "LAK": 29.1, "HSE06": 29.8}], "agreement": {"margin": 0.2, "all methods": {"on_each_member's_sign": {"agree": 3, "disagree": 0}, "on_each_pair's_order": {"agree": 3, "disagree": 0}}, "LAK against r²SCAN": {"on_each_member's_sign": {"agree": 3, "disagree": 0}, "on_each_pair's_order": {"agree": 3, "disagree": 0}, "mean_difference": 1.23, "mean_absolute_difference_as_percent_of_the_mean_size": 7.6, "mean_absolute_difference_in_changes_between_members_as_percent_of_their_mean_size": 3.8}, "HSE06 against r²SCAN": {"on_each_member's_sign": {"agree": 3, "disagree": 0}, "on_each_pair's_order": {"agree": 3, "disagree": 0}, "mean_difference": 1.97, "mean_absolute_difference_as_percent_of_the_mean_size": 12.0, "mean_absolute_difference_in_changes_between_members_as_percent_of_their_mean_size": 6.6}}}]}